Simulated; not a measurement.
{"material": "In in Ru at 400 K", "family": "solutes at the grain boundaries of liners, plugs and other chip metals", "design": {"metal": "Ru", "solute": "In", "kelvin": 400}, "subject": "A solute's segregation to high-angle grain boundaries of a metal", "method": "The DFT code: r²SCAN with PAW at 420 eV and Gaussian smearing of 0.2 eV, extrapolated to none, with spin where the host is Co, and a starting spin on solutes that may keep one. One solute lies in a crystal of 96 to 128 atoms, or at one of three high-angle boundaries in a periodic bicrystal of 80 to 112. The learned potential PET-OMat (or PET-MAD, for Ti, and for O and F in Co, Mo and W) picks up to four sites at each, and DFT relaxes them. The boundaries' widths, the harmonic vibrations and the thermal expansion come from such a potential. White and Coghlan's isotherm combines the sites. Each energy is corrected, from DFT's stress, for the strain that the cell would release if the grain could swell or the boundary widen. The boundary's stiffness is the potential's.", "check_against_measurements": {"summary": "No usable free energy of one solute was found measured in any of these metals, so the checks are on others. On fourteen pairs in Cu, Ni, Al, Pt and Nb, the change between two solutes was 0.28 eV off, against 0.46 for predicting no change, and on ten in Fe it was 0.55 against 0.35, mostly since P and S were 1.1 and 0.7 eV too strong, with nearly every large change in the right direction. The measured values were about 0.6 of ours, so the error grows with the strength. Four pairs in hcp metals were checked, which is too few for a verdict. Ca and Y in Mg (−0.37 and −0.25 eV) were near the −0.32 and −0.27 that we derived from single boundaries' profiles (Mouhib 2024, whose own value from the peak is about −0.16, and Robson 2016). Co and Cr in Zr were too strong by 1.2 and 0.5 eV, against tracer diffusion's −0.07 and 0 (Corvalán Moya 2007), and the cause is unchecked. In an as-grown Ru film, which needn't be at equilibrium, one impurity that segregates in our calculation wasn't enriched at the boundaries (Wang and co-workers). Nothing checks the deepest site or the added volume, and the clean boundaries' energies, which the reports print, failed a check against hot metals, by threefold in W and Mo.", "properties": {"free energy of segregation to the boundaries": {"bar": "unchecked", "least_change_taken_as_resolved": "0.7 eV"}}, "failed": {"a clean boundary's energy": "an error in a change of 0.60 in the logarithm, against a bar of 0.30 and 0.50 for predicting no change"}}, "limits": "Three ordered boundaries stand for a polycrystal's. The sites fill independently, so solutes neither attract nor repel one another, beyond their own images 5 to 10 Å away. Whether the solute would dissolve or precipitate isn't tested. A site is set aside if the boundary rebuilds around it and stays so without the solute. In the small cell one grain can slide about 1 Å towards a solute. Such sites are kept, and their number is rough. A solute with no preference comes out near −0.05 eV, since the sites that are counted can make several monolayers. The boundaries in Ti, hcp Co and Au include twins or other boundaries of low energy, since some that are more general rebuild in the potential. r²SCAN in the DFT code gives hcp Co a fault of −75 mJ/m², against a measured 27 (Korner 1983), and magnetises Pd, which is held nonmagnetic here. The causes are unchecked. A solute with spin starts from one state in each cell, and no lower one is sought. In test cells of non-magnetic metals, of which only Cu's had a grain boundary, other starts lowered none by more than 0.13 eV, except Co in Au (0.7 eV). At the twist boundaries of Ti and hcp Co, the k-mesh lacks some of the cell's symmetry along its long axis, which the DFT code may warn of. The effect wasn't measured.", "values": [{"property": "volume that one dissolved atom adds", "value": 5.855, "unit": "Å³"}, {"property": "free energy of segregation to the boundaries", "value": -0.81, "unit": "eV"}, {"property": "segregation energy at the deepest site that was calculated", "value": -1.015, "unit": "eV"}], "free_energy_of_segregation_eV_by_kelvin": {"400": -0.81, "500": -0.794, "600": -0.778, "700": -0.762, "800": -0.748, "900": -0.736}, "report": "Ru is hcp here, with a = 2.704 Å, c = 4.262 Å and a bulk modulus of 339 GPa.\nIn the grain, In (in place of one Ru, 12 neighbours at 2.72–2.76 Å and the next at 3.78) changes the volume by +5.86 Å³, or +43% of one Ru atom's. The learned potential PET-OMat relaxed that cell, and r²SCAN relaxed it further.\nThe energy to move one In from the grain to each site, without vibrations, so that a negative one attracts it. The learned potential PET-OMat picked and first relaxed these sites, and r²SCAN in the DFT code relaxed them further wherever its forces asked for that. A site's number names a place in that clean boundary, and is the same for every solute in this metal. Its count can take in other sites that are nearly alike.\n  Σ7(21-30) tilt, clean 1.90 J/m² at 0 K:\n    -1.02 eV, counted as 6.6 sites/nm² (in place of one Ru, 0.2 Å from site 2, 10 neighbours at 2.64–2.89 Å and the next at 3.48)\n    -0.22 eV, counted as 6.6 sites/nm² (in place of one Ru, 0.1 Å from site 3, 9 neighbours at 2.51–2.80 Å and the next at 3.19)\n  (11-22) twin, clean 0.77 J/m² at 0 K:\n    -0.51 eV, counted as 8.5 sites/nm² (in place of one Ru, 0.1 Å from site 3, with like sites only 2.65 Å apart, 12 neighbours at 2.68–2.82 Å and the next at 3.72)\n    -0.25 eV, counted as 16.9 sites/nm² (in place of one Ru, 0.0 Å from site 1, with like sites only 2.50 Å apart, 11 neighbours at 2.60–2.81 Å and the next at 3.62)\n    -0.14 eV, counted as 16.9 sites/nm² (in place of one Ru, 0.0 Å from site 2, with like sites only 2.65 Å apart, 12 neighbours at 2.71–2.80 Å and the next at 3.71)\n  Σ7(0001) twist, clean 1.19 J/m² at 0 K:\n    -0.87 eV, counted as 20.3 sites/nm² (in place of one Ru, 0.1 Å from site 6, 12 neighbours at 2.56–3.18 Å and the next at 3.49)\nTo the three boundaries together, at 400 K and a quarter of a monolayer, the free energy of segregation is -0.81 eV. It would be -0.87 without the vibrations and thermal expansion, which are the learned potential's, on the structures that it relaxed.", "cells": [{"cell": "clean grain", "k_mesh": [5, 5, 5], "energy_eV": -565507.420461315, "stress_GPa": [[-0.1759, 0.0, -0.0], [0.0, -0.1759, -0.0], [-0.0, -0.0, -0.1115]], "total_site_moment_bohr_magnetons": 0.0, "start_made_by": "the ideal lattice", "start_angstrom": {"symbols": ["Ru", "Ru", "Ru", "Ru", "Ru", "Ru", "Ru", "Ru", "Ru", "Ru", "Ru", "Ru", "Ru", "Ru", "Ru", "Ru", "Ru", "Ru", "Ru", "Ru", "Ru", "Ru", "Ru", "Ru", "Ru", "Ru", "Ru", "Ru", "Ru", "Ru", "Ru", "Ru", "Ru", "Ru", "Ru", "Ru", "Ru", "Ru", "Ru", "Ru", "Ru", "Ru", "Ru", "Ru", "Ru", "Ru", "Ru", "Ru", "Ru", "Ru", "Ru", "Ru", "Ru", "Ru", "Ru", "Ru", "Ru", "Ru", "Ru", "Ru", "Ru", "Ru", "Ru", "Ru", "Ru", "Ru", "Ru", "Ru", "Ru", "Ru", "Ru", "Ru", "Ru", "Ru", "Ru", "Ru", "Ru", "Ru", "Ru", "Ru", "Ru", "Ru", "Ru", "Ru", "Ru", "Ru", "Ru", "Ru", "Ru", "Ru", "Ru", "Ru", "Ru", "Ru", "Ru", "Ru"], "cell": [[10.8148, 0.0, 0.0], [-5.4074, 9.365892, 0.0], [0.0, 0.0, 12.7848]], "positions": [[0.0, 0.0, 0.0], [0.0, 1.560982, 2.1308], [0.0, 0.0, 4.2616], [0.0, 1.560982, 6.3924], [0.0, 0.0, 8.5232], [0.0, 1.560982, 10.654], [-1.35185, 2.341473, 0.0], [-1.35185, 3.902455, 2.1308], [-1.35185, 2.341473, 4.2616], [-1.35185, 3.902455, 6.3924], [-1.35185, 2.341473, 8.5232], [-1.35185, 3.902455, 10.654], [-2.7037, 4.682946, 0.0], [-2.7037, 6.243928, 2.1308], [-2.7037, 4.682946, 4.2616], [-2.7037, 6.243928, 6.3924], [-2.7037, 4.682946, 8.5232], [-2.7037, 6.243928, 10.654], [-4.05555, 7.024419, 0.0], [-4.05555, 8.585401, 2.1308], [-4.05555, 7.024419, 4.2616], [-4.05555, 8.585401, 6.3924], [-4.05555, 7.024419, 8.5232], [-4.05555, 8.585401, 10.654], [2.7037, 0.0, 0.0], [2.7037, 1.560982, 2.1308], [2.7037, 0.0, 4.2616], [2.7037, 1.560982, 6.3924], [2.7037, 0.0, 8.5232], [2.7037, 1.560982, 10.654], [1.35185, 2.341473, 0.0], [1.35185, 3.902455, 2.1308], [1.35185, 2.341473, 4.2616], [1.35185, 3.902455, 6.3924], [1.35185, 2.341473, 8.5232], [1.35185, 3.902455, 10.654], [0.0, 4.682946, 0.0], [0.0, 6.243928, 2.1308], [0.0, 4.682946, 4.2616], [0.0, 6.243928, 6.3924], [0.0, 4.682946, 8.5232], [0.0, 6.243928, 10.654], [-1.35185, 7.024419, 0.0], [-1.35185, 8.585401, 2.1308], [-1.35185, 7.024419, 4.2616], [-1.35185, 8.585401, 6.3924], [-1.35185, 7.024419, 8.5232], [-1.35185, 8.585401, 10.654], [5.4074, 0.0, 0.0], [5.4074, 1.560982, 2.1308], [5.4074, 0.0, 4.2616], [5.4074, 1.560982, 6.3924], [5.4074, 0.0, 8.5232], [5.4074, 1.560982, 10.654], [4.05555, 2.341473, 0.0], [4.05555, 3.902455, 2.1308], [4.05555, 2.341473, 4.2616], [4.05555, 3.902455, 6.3924], [4.05555, 2.341473, 8.5232], [4.05555, 3.902455, 10.654], [2.7037, 4.682946, 0.0], [2.7037, 6.243928, 2.1308], [2.7037, 4.682946, 4.2616], [2.7037, 6.243928, 6.3924], [2.7037, 4.682946, 8.5232], [2.7037, 6.243928, 10.654], [1.35185, 7.024419, 0.0], [1.35185, 8.585401, 2.1308], [1.35185, 7.024419, 4.2616], [1.35185, 8.585401, 6.3924], [1.35185, 7.024419, 8.5232], [1.35185, 8.585401, 10.654], [8.1111, 0.0, 0.0], [8.1111, 1.560982, 2.1308], [8.1111, 0.0, 4.2616], [8.1111, 1.560982, 6.3924], [8.1111, 0.0, 8.5232], [8.1111, 1.560982, 10.654], [6.75925, 2.341473, 0.0], [6.75925, 3.902455, 2.1308], [6.75925, 2.341473, 4.2616], [6.75925, 3.902455, 6.3924], [6.75925, 2.341473, 8.5232], [6.75925, 3.902455, 10.654], [5.4074, 4.682946, 0.0], [5.4074, 6.243928, 2.1308], [5.4074, 4.682946, 4.2616], [5.4074, 6.243928, 6.3924], [5.4074, 4.682946, 8.5232], [5.4074, 6.243928, 10.654], [4.05555, 7.024419, 0.0], [4.05555, 8.585401, 2.1308], [4.05555, 7.024419, 4.2616], [4.05555, 8.585401, 6.3924], [4.05555, 7.024419, 8.5232], [4.05555, 8.585401, 10.654]]}, "relaxed_by_dft_angstrom": {"symbols": ["Ru", "Ru", "Ru", "Ru", "Ru", "Ru", "Ru", "Ru", "Ru", "Ru", "Ru", "Ru", "Ru", "Ru", "Ru", "Ru", "Ru", "Ru", "Ru", "Ru", "Ru", "Ru", "Ru", "Ru", "Ru", "Ru", "Ru", "Ru", "Ru", "Ru", "Ru", "Ru", "Ru", "Ru", "Ru", "Ru", "Ru", "Ru", "Ru", "Ru", "Ru", "Ru", "Ru", "Ru", "Ru", "Ru", "Ru", "Ru", "Ru", "Ru", "Ru", "Ru", "Ru", "Ru", "Ru", "Ru", "Ru", "Ru", "Ru", "Ru", "Ru", "Ru", "Ru", "Ru", "Ru", "Ru", "Ru", "Ru", "Ru", "Ru", "Ru", "Ru", "Ru", "Ru", "Ru", "Ru", "Ru", "Ru", "Ru", "Ru", "Ru", "Ru", "Ru", "Ru", "Ru", "Ru", "Ru", "Ru", "Ru", "Ru", "Ru", "Ru", "Ru", "Ru", "Ru", "Ru"], "cell": [[10.8148, 0.0, 0.0], [-5.4074, 9.365892, 0.0], [0.0, 0.0, 12.7848]], "positions": [[-0.0, -0.0, -0.0], [0.0, 1.560982, 2.1308], [-0.0, -0.0, 4.2616], [0.0, 1.560982, 6.3924], [-0.0, -0.0, 8.5232], [0.0, 1.560982, 10.654], [-1.35185, 2.341473, -0.0], [-1.35185, 3.902455, 2.1308], [-1.35185, 2.341473, 4.2616], [-1.35185, 3.902455, 6.3924], [-1.35185, 2.341473, 8.5232], [-1.35185, 3.902455, 10.654], [-2.7037, 4.682946, -0.0], [-2.7037, 6.243928, 2.1308], [-2.7037, 4.682946, 4.2616], [-2.7037, 6.243928, 6.3924], [-2.7037, 4.682946, 8.5232], [-2.7037, 6.243928, 10.654], [-4.05555, 7.024419, -0.0], [-4.05555, 8.585401, 2.1308], [-4.05555, 7.024419, 4.2616], [-4.05555, 8.585401, 6.3924], [-4.05555, 7.024419, 8.5232], [-4.05555, 8.585401, 10.654], [2.7037, -0.0, -0.0], [2.7037, 1.560982, 2.1308], [2.7037, -0.0, 4.2616], [2.7037, 1.560982, 6.3924], [2.7037, -0.0, 8.5232], [2.7037, 1.560982, 10.654], [1.35185, 2.341473, -0.0], [1.35185, 3.902455, 2.1308], [1.35185, 2.341473, 4.2616], [1.35185, 3.902455, 6.3924], [1.35185, 2.341473, 8.5232], [1.35185, 3.902455, 10.654], [-0.0, 4.682946, -0.0], [0.0, 6.243928, 2.1308], [-0.0, 4.682946, 4.2616], [0.0, 6.243928, 6.3924], [-0.0, 4.682946, 8.5232], [0.0, 6.243928, 10.654], [-1.35185, 7.024419, -0.0], [-1.35185, 8.585401, 2.1308], [-1.35185, 7.024419, 4.2616], [-1.35185, 8.585401, 6.3924], [-1.35185, 7.024419, 8.5232], [-1.35185, 8.585401, 10.654], [5.4074, -0.0, -0.0], [5.4074, 1.560982, 2.1308], [5.4074, -0.0, 4.2616], [5.4074, 1.560982, 6.3924], [5.4074, -0.0, 8.5232], [5.4074, 1.560982, 10.654], [4.05555, 2.341473, -0.0], [4.05555, 3.902455, 2.1308], [4.05555, 2.341473, 4.2616], [4.05555, 3.902455, 6.3924], [4.05555, 2.341473, 8.5232], [4.05555, 3.902455, 10.654], [2.7037, 4.682946, -0.0], [2.7037, 6.243928, 2.1308], [2.7037, 4.682946, 4.2616], [2.7037, 6.243928, 6.3924], [2.7037, 4.682946, 8.5232], [2.7037, 6.243928, 10.654], [1.35185, 7.024419, -0.0], [1.35185, 8.585401, 2.1308], [1.35185, 7.024419, 4.2616], [1.35185, 8.585401, 6.3924], [1.35185, 7.024419, 8.5232], [1.35185, 8.585401, 10.654], [8.1111, -0.0, -0.0], [8.1111, 1.560982, 2.1308], [8.1111, -0.0, 4.2616], [8.1111, 1.560982, 6.3924], [8.1111, -0.0, 8.5232], [8.1111, 1.560982, 10.654], [6.75925, 2.341473, -0.0], [6.75925, 3.902455, 2.1308], [6.75925, 2.341473, 4.2616], [6.75925, 3.902455, 6.3924], [6.75925, 2.341473, 8.5232], [6.75925, 3.902455, 10.654], [5.4074, 4.682946, -0.0], [5.4074, 6.243928, 2.1308], [5.4074, 4.682946, 4.2616], [5.4074, 6.243928, 6.3924], [5.4074, 4.682946, 8.5232], [5.4074, 6.243928, 10.654], [4.05555, 7.024419, -0.0], [4.05555, 8.585401, 2.1308], [4.05555, 7.024419, 4.2616], [4.05555, 8.585401, 6.3924], [4.05555, 7.024419, 8.5232], [4.05555, 8.585401, 10.654]]}}, {"cell": "grain with one In", "site": "in place of one Ru, 12 neighbours at 2.72–2.76 Å and the next at 3.78", "energy_from_the_grain_eV": 0.0, "k_mesh": [5, 5, 5], "energy_eV": -565227.5072030849, "stress_GPa": [[-1.4985, -0.0, -0.0], [-0.0, -1.4985, -0.0], [-0.0, -0.0, -2.0635]], "total_site_moment_bohr_magnetons": 0.0, "start_made_by": "relaxation in the learned potential PET-OMat", "start_angstrom": {"symbols": ["In", "Ru", "Ru", "Ru", "Ru", "Ru", "Ru", "Ru", "Ru", "Ru", "Ru", "Ru", "Ru", "Ru", "Ru", "Ru", "Ru", "Ru", "Ru", "Ru", "Ru", "Ru", "Ru", "Ru", "Ru", "Ru", "Ru", "Ru", "Ru", "Ru", "Ru", "Ru", "Ru", "Ru", "Ru", "Ru", "Ru", "Ru", "Ru", "Ru", "Ru", "Ru", "Ru", "Ru", "Ru", "Ru", "Ru", "Ru", "Ru", "Ru", "Ru", "Ru", "Ru", "Ru", "Ru", "Ru", "Ru", "Ru", "Ru", "Ru", "Ru", "Ru", "Ru", "Ru", "Ru", "Ru", "Ru", "Ru", "Ru", "Ru", "Ru", "Ru", "Ru", "Ru", "Ru", "Ru", "Ru", "Ru", "Ru", "Ru", "Ru", "Ru", "Ru", "Ru", "Ru", "Ru", "Ru", "Ru", "Ru", "Ru", "Ru", "Ru", "Ru", "Ru", "Ru", "Ru"], "cell": [[10.8148, 0.0, 0.0], [-5.4074, 9.365892, 0.0], [0.0, 0.0, 12.7848]], "positions": [[0.000944, 0.003896, 0.004883], [0.000944, 1.601398, 2.204539], [0.000944, 0.003896, 4.262425], [0.000944, 1.562928, 6.397283], [0.000944, 0.003896, 8.532142], [0.000944, 1.601398, 10.590028], [-1.390171, 2.395336, 0.004883], [-1.352828, 3.909331, 2.146451], [-1.359302, 2.35156, 4.281177], [-1.350954, 3.910808, 6.397283], [-1.359302, 2.35156, 8.513389], [-1.352828, 3.909331, 10.648115], [-2.693773, 4.692028, 0.004883], [-2.701136, 6.24467, 2.146451], [-2.703494, 4.686416, 4.269636], [-2.69892, 6.245554, 6.397283], [-2.703494, 4.686416, 8.52493], [-2.701136, 6.24467, 10.648115], [-4.030966, 6.969327, 0.004883], [-4.022979, 8.571038, 2.204539], [-4.053443, 7.017949, 4.281177], [-4.056295, 8.590272, 6.397283], [-4.053443, 7.017949, 8.513389], [-4.022979, 8.571038, 10.590028], [2.767549, 0.012918, 0.004883], [2.70106, 1.562809, 2.13793], [2.714203, 0.008072, 4.281177], [2.706228, 1.565793, 6.397283], [2.714203, 0.008072, 8.513389], [2.70106, 1.562809, 10.656637], [1.39206, 2.395336, 0.004883], [1.354716, 3.909331, 2.146451], [1.36119, 2.35156, 4.281177], [1.352842, 3.910808, 6.397283], [1.36119, 2.35156, 8.513389], [1.354716, 3.909331, 10.648115], [0.000944, 4.680982, 0.004883], [0.000944, 6.247824, 2.135521], [0.000944, 4.690306, 4.267727], [0.000944, 6.247824, 6.397283], [0.000944, 4.690306, 8.526839], [0.000944, 6.247824, 10.659045], [-1.355981, 7.031245, 0.004883], [-1.347365, 8.589472, 2.146451], [-1.347907, 7.026584, 4.267727], [-1.347022, 8.587111, 6.397283], [-1.347907, 7.026584, 8.526839], [-1.347365, 8.589472, 10.648115], [5.408344, -0.006476, 0.004883], [5.408344, 1.565523, 2.138964], [5.408344, 0.004749, 4.269636], [5.408344, 1.567227, 6.397283], [5.408344, 0.004749, 8.52493], [5.408344, 1.565523, 10.655602], [4.054768, 2.344373, 0.004883], [4.057052, 3.906029, 2.138964], [4.055105, 2.344568, 4.266312], [4.058528, 3.905177, 6.397283], [4.055105, 2.344568, 8.528254], [4.057052, 3.906029, 10.655602], [2.695662, 4.692028, 0.004883], [2.703025, 6.24467, 2.146451], [2.705383, 4.686416, 4.269636], [2.700809, 6.245554, 6.397283], [2.705383, 4.686416, 8.52493], [2.703025, 6.24467, 10.648115], [1.357869, 7.031245, 0.004883], [1.349253, 8.589472, 2.146451], [1.349795, 7.026584, 4.267727], [1.34891, 8.587111, 6.397283], [1.349795, 7.026584, 8.526839], [1.349253, 8.589472, 10.648115], [8.049139, 0.012918, 0.004883], [8.115628, 1.562809, 2.13793], [8.102485, 0.008072, 4.281177], [8.110461, 1.565793, 6.397283], [8.102485, 0.008072, 8.513389], [8.115628, 1.562809, 10.656637], [6.76192, 2.344373, 0.004883], [6.759636, 3.906029, 2.138964], [6.761583, 2.344568, 4.266312], [6.75816, 3.905177, 6.397283], [6.761583, 2.344568, 8.528254], [6.759636, 3.906029, 10.655602], [5.408344, 4.688835, 0.004883], [5.408344, 6.251963, 2.13793], [5.408344, 4.688446, 4.266312], [5.408344, 6.245996, 6.397283], [5.408344, 4.688446, 8.528254], [5.408344, 6.251963, 10.656637], [4.032855, 6.969327, 0.004883], [4.024867, 8.571038, 2.204539], [4.055331, 7.017949, 4.281177], [4.058183, 8.590272, 6.397283], [4.055331, 7.017949, 8.513389], [4.024867, 8.571038, 10.590028]]}, "relaxed_by_dft_angstrom": {"symbols": ["In", "Ru", "Ru", "Ru", "Ru", "Ru", "Ru", "Ru", "Ru", "Ru", "Ru", "Ru", "Ru", "Ru", "Ru", "Ru", "Ru", "Ru", "Ru", "Ru", "Ru", "Ru", "Ru", "Ru", "Ru", "Ru", "Ru", "Ru", "Ru", "Ru", "Ru", "Ru", "Ru", "Ru", "Ru", "Ru", "Ru", "Ru", "Ru", "Ru", "Ru", "Ru", "Ru", "Ru", "Ru", "Ru", "Ru", "Ru", "Ru", "Ru", "Ru", "Ru", "Ru", "Ru", "Ru", "Ru", "Ru", "Ru", "Ru", "Ru", "Ru", "Ru", "Ru", "Ru", "Ru", "Ru", "Ru", "Ru", "Ru", "Ru", "Ru", "Ru", "Ru", "Ru", "Ru", "Ru", "Ru", "Ru", "Ru", "Ru", "Ru", "Ru", "Ru", "Ru", "Ru", "Ru", "Ru", "Ru", "Ru", "Ru", "Ru", "Ru", "Ru", "Ru", "Ru", "Ru"], "cell": [[10.8148, 0.0, 0.0], [-5.4074, 9.365892, 0.0], [0.0, 0.0, 12.7848]], "positions": [[0.000944, 0.003896, 0.004883], [0.000944, 1.59979, 2.207775], [0.000944, 0.003896, 4.268394], [0.000944, 1.566225, 6.397283], [0.000944, 0.003896, 8.526172], [0.000944, 1.59979, 10.586791], [-1.386592, 2.39466, 0.004883], [-1.353795, 3.907891, 2.145221], [-1.360602, 2.352871, 4.279091], [-1.352331, 3.910189, 6.397283], [-1.360602, 2.352871, 8.515475], [-1.353795, 3.907891, 10.649345], [-2.696004, 4.69074, 0.004883], [-2.702867, 6.244553, 2.145221], [-2.704192, 4.686013, 4.270122], [-2.700145, 6.244672, 6.397283], [-2.704192, 4.686013, 8.524444], [-2.702867, 6.244553, 10.649345], [-4.029762, 6.972765, 0.004883], [-4.024371, 8.571841, 2.207775], [-4.052957, 7.016167, 4.279091], [-4.05344, 8.588624, 6.397283], [-4.052957, 7.016167, 8.515475], [-4.024371, 8.571841, 10.586791], [2.765174, 0.010156, 0.004883], [2.70166, 1.563156, 2.135933], [2.715989, 0.008543, 4.279091], [2.706446, 1.565919, 6.397283], [2.715989, 0.008543, 8.515475], [2.70166, 1.563156, 10.658633], [1.38848, 2.39466, 0.004883], [1.355683, 3.907891, 2.145221], [1.362491, 2.352871, 4.279091], [1.354219, 3.910189, 6.397283], [1.362491, 2.352871, 8.515475], [1.355683, 3.907891, 10.649345], [0.000944, 4.676743, 0.004883], [0.000944, 6.247824, 2.134463], [0.000944, 4.68857, 4.264613], [0.000944, 6.247824, 6.397283], [0.000944, 4.68857, 8.529953], [0.000944, 6.247824, 10.660103], [-1.359652, 7.033365, 0.004883], [-1.348128, 8.591029, 2.145221], [-1.34941, 7.027452, 4.264613], [-1.34687, 8.588612, 6.397283], [-1.34941, 7.027452, 8.529953], [-1.348128, 8.591029, 10.649345], [5.408344, -0.0039, 0.004883], [5.408344, 1.564717, 2.137849], [5.408344, 0.005555, 4.270122], [5.408344, 1.566779, 6.397283], [5.408344, 0.005555, 8.524444], [5.408344, 1.564717, 10.656718], [4.051117, 2.342265, 0.004883], [4.056354, 3.906432, 2.137849], [4.053833, 2.343833, 4.264184], [4.05814, 3.905401, 6.397283], [4.053833, 2.343833, 8.530383], [4.056354, 3.906432, 10.656718], [2.697892, 4.69074, 0.004883], [2.704755, 6.244553, 2.145221], [2.706081, 4.686013, 4.270122], [2.702033, 6.244672, 6.397283], [2.706081, 4.686013, 8.524444], [2.704755, 6.244553, 10.649345], [1.36154, 7.033365, 0.004883], [1.350016, 8.591029, 2.145221], [1.351298, 7.027452, 4.264613], [1.348758, 8.588612, 6.397283], [1.351298, 7.027452, 8.529953], [1.350016, 8.591029, 10.649345], [8.051514, 0.010156, 0.004883], [8.115028, 1.563156, 2.135933], [8.100699, 0.008543, 4.279091], [8.110242, 1.565919, 6.397283], [8.100699, 0.008543, 8.515475], [8.115028, 1.563156, 10.658633], [6.765571, 2.342265, 0.004883], [6.760334, 3.906432, 2.137849], [6.762855, 2.343833, 4.264184], [6.758548, 3.905401, 6.397283], [6.762855, 2.343833, 8.530383], [6.760334, 3.906432, 10.656718], [5.408344, 4.693051, 0.004883], [5.408344, 6.25127, 2.135933], [5.408344, 4.689915, 4.264184], [5.408344, 6.245743, 6.397283], [5.408344, 4.689915, 8.530383], [5.408344, 6.25127, 10.658633], [4.03165, 6.972765, 0.004883], [4.026259, 8.571841, 2.207775], [4.054846, 7.016167, 4.279091], [4.055328, 8.588624, 6.397283], [4.054846, 7.016167, 8.515475], [4.026259, 8.571841, 10.586791]]}}, {"cell": "clean Σ7(21-30) tilt boundary", "k_mesh": [4, 5, 2], "energy_eV": -518367.3519199305, "stress_GPa": [[-1.9468, 0.0, -0.1943], [0.0, -1.3993, 0.0], [-0.1943, 0.0, 0.2941]], "total_site_moment_bohr_magnetons": 0.0, "start_made_by": "relaxation in the learned potential PET-OMat", "start_angstrom": {"symbols": ["Ru", "Ru", "Ru", "Ru", "Ru", "Ru", "Ru", "Ru", "Ru", "Ru", "Ru", "Ru", "Ru", "Ru", "Ru", "Ru", "Ru", "Ru", "Ru", "Ru", "Ru", "Ru", "Ru", "Ru", "Ru", "Ru", "Ru", "Ru", "Ru", "Ru", "Ru", "Ru", "Ru", "Ru", "Ru", "Ru", "Ru", "Ru", "Ru", "Ru", "Ru", "Ru", "Ru", "Ru", "Ru", "Ru", "Ru", "Ru", "Ru", "Ru", "Ru", "Ru", "Ru", "Ru", "Ru", "Ru", "Ru", "Ru", "Ru", "Ru", "Ru", "Ru", "Ru", "Ru", "Ru", "Ru", "Ru", "Ru", "Ru", "Ru", "Ru", "Ru", "Ru", "Ru", "Ru", "Ru", "Ru", "Ru", "Ru", "Ru", "Ru", "Ru", "Ru", "Ru", "Ru", "Ru", "Ru", "Ru"], "cell": [[8.5232, 0.0, 0.0], [0.0, 7.153318, 0.0], [1.70464, 0.0, 19.963102]], "positions": [[2.776011, 2.467743, 15.39918], [4.81435, 0.773659, 15.719902], [2.808859, 4.809463, 16.422258], [4.910156, 3.308868, 16.615351], [2.728512, 0.270566, 17.133561], [4.891483, 5.930057, 17.470215], [2.756211, 2.788362, 18.078582], [4.881137, 1.284975, 18.338855], [2.767071, 5.379304, 18.95498], [4.892705, 3.832356, 19.229319], [2.755168, 0.773532, 19.828741], [3.191268, 6.391709, 0.158224], [1.053731, 3.332886, 0.757645], [3.179365, 1.785938, 1.031984], [1.065299, 5.880266, 1.648109], [3.190225, 4.376879, 1.908382], [1.054953, 1.235184, 2.516749], [3.217925, 6.894676, 2.853404], [1.03628, 3.856374, 3.371614], [3.137577, 2.355778, 3.564706], [1.132086, 6.391582, 4.267062], [3.170425, 4.697498, 4.587784], [1.891945, 6.044402, 14.569336], [4.115206, 4.350318, 14.248614], [1.859097, 1.232805, 13.546257], [4.0194, 6.885527, 13.353165], [1.939445, 3.847225, 12.834955], [4.038073, 2.353398, 12.4983], [1.911745, 6.365021, 11.889934], [4.048419, 4.861634, 11.62966], [1.900885, 1.802645, 11.013536], [4.036851, 0.255697, 10.739197], [1.912788, 4.350191, 10.139775], [4.033648, 2.81505, 9.847189], [1.909585, 6.909545, 9.247768], [4.045551, 5.362597, 8.973429], [1.898017, 2.303607, 8.357304], [4.034691, 0.800221, 8.097031], [1.908363, 4.811843, 7.488664], [4.006992, 3.318017, 7.15201], [1.927036, 0.279715, 6.6338], [4.087339, 5.932437, 6.440707], [1.83123, 2.814923, 5.738351], [4.054491, 1.120839, 5.417629], [7.037611, 2.467743, 15.39918], [9.07595, 0.773659, 15.719902], [7.070459, 4.809463, 16.422258], [9.171756, 3.308868, 16.615351], [6.990112, 0.270566, 17.133561], [9.153083, 5.930057, 17.470215], [7.017811, 2.788362, 18.078582], [9.142737, 1.284975, 18.338855], [7.028671, 5.379304, 18.95498], [9.154305, 3.832356, 19.229319], [7.016768, 0.773532, 19.828741], [7.452868, 6.391709, 0.158224], [5.315331, 3.332886, 0.757645], [7.440965, 1.785938, 1.031984], [5.326899, 5.880266, 1.648109], [7.451825, 4.376879, 1.908382], [5.316553, 1.235184, 2.516749], [7.479525, 6.894676, 2.853404], [5.29788, 3.856374, 3.371614], [7.399177, 2.355778, 3.564706], [5.393686, 6.391582, 4.267062], [7.432025, 4.697498, 4.587784], [6.153545, 6.044402, 14.569336], [8.376806, 4.350318, 14.248614], [6.120697, 1.232805, 13.546257], [8.281, 6.885527, 13.353165], [6.201045, 3.847225, 12.834955], [8.299673, 2.353398, 12.4983], [6.173345, 6.365021, 11.889934], [8.310019, 4.861634, 11.62966], [6.162485, 1.802645, 11.013536], [8.298451, 0.255697, 10.739197], [6.174388, 4.350191, 10.139775], [8.295248, 2.81505, 9.847189], [6.171185, 6.909545, 9.247768], [8.307151, 5.362597, 8.973429], [6.159617, 2.303607, 8.357304], [8.296291, 0.800221, 8.097031], [6.169963, 4.811843, 7.488664], [8.268592, 3.318017, 7.15201], [6.188636, 0.279715, 6.6338], [8.348939, 5.932437, 6.440707], [6.09283, 2.814923, 5.738351], [8.316091, 1.120839, 5.417629]]}, "relaxed_by_dft_angstrom": {"symbols": ["Ru", "Ru", "Ru", "Ru", "Ru", "Ru", "Ru", "Ru", "Ru", "Ru", "Ru", "Ru", "Ru", "Ru", "Ru", "Ru", "Ru", "Ru", "Ru", "Ru", "Ru", "Ru", "Ru", "Ru", "Ru", "Ru", "Ru", "Ru", "Ru", "Ru", "Ru", "Ru", "Ru", "Ru", "Ru", "Ru", "Ru", "Ru", "Ru", "Ru", "Ru", "Ru", "Ru", "Ru", "Ru", "Ru", "Ru", "Ru", "Ru", "Ru", "Ru", "Ru", "Ru", "Ru", "Ru", "Ru", "Ru", "Ru", "Ru", "Ru", "Ru", "Ru", "Ru", "Ru", "Ru", "Ru", "Ru", "Ru", "Ru", "Ru", "Ru", "Ru", "Ru", "Ru", "Ru", "Ru", "Ru", "Ru", "Ru", "Ru", "Ru", "Ru", "Ru", "Ru", "Ru", "Ru", "Ru", "Ru"], "cell": [[8.5232, 0.0, 0.0], [0.0, 7.153318, 0.0], [1.70464, 0.0, 19.963102]], "positions": [[2.792939, 2.470579, 15.385663], [4.820038, 0.774963, 15.722525], [2.79721, 4.809615, 16.422747], [4.915034, 3.316141, 16.624051], [2.727698, 0.266132, 17.116726], [4.895806, 5.927528, 17.459346], [2.752251, 2.7919, 18.072593], [4.882865, 1.288611, 18.333454], [2.772863, 5.387952, 18.953972], [4.893718, 3.840813, 19.221853], [2.755332, 0.76991, 19.826138], [3.191104, 6.395331, 0.160826], [1.052719, 3.324428, 0.765111], [3.173573, 1.777289, 1.032992], [1.063571, 5.87663, 1.65351], [3.194185, 4.373341, 1.914371], [1.05063, 1.237713, 2.527618], [3.218738, 6.89911, 2.870238], [1.031402, 3.849101, 3.362913], [3.149226, 2.355627, 3.564217], [1.126398, 6.390279, 4.264439], [3.153497, 4.694662, 4.601301], [1.875017, 6.047238, 14.582852], [4.109518, 4.351622, 14.24599], [1.870746, 1.232956, 13.545768], [4.014522, 6.8928, 13.344464], [1.940258, 3.842791, 12.851789], [4.03375, 2.350869, 12.509169], [1.915705, 6.368559, 11.895922], [4.046691, 4.86527, 11.635061], [1.895093, 1.811293, 11.014543], [4.035839, 0.264154, 10.746662], [1.912624, 4.346569, 10.142377], [4.033812, 2.818672, 9.844587], [1.910598, 6.901087, 9.240302], [4.051343, 5.353948, 8.972421], [1.899745, 2.299971, 8.351903], [4.030731, 0.796682, 8.091042], [1.912686, 4.814372, 7.477795], [4.006178, 3.322451, 7.135175], [1.931914, 0.272442, 6.6425], [4.07569, 5.932286, 6.441196], [1.836918, 2.81362, 5.740974], [4.071419, 1.118003, 5.404112], [7.054539, 2.470579, 15.385663], [9.081638, 0.774963, 15.722525], [7.05881, 4.809615, 16.422747], [9.176634, 3.316141, 16.624051], [6.989298, 0.266132, 17.116726], [9.157406, 5.927528, 17.459346], [7.013851, 2.7919, 18.072593], [9.144465, 1.288611, 18.333454], [7.034463, 5.387952, 18.953972], [9.155318, 3.840813, 19.221853], [7.016932, 0.76991, 19.826138], [7.452704, 6.395331, 0.160826], [5.314319, 3.324428, 0.765111], [7.435173, 1.777289, 1.032992], [5.325171, 5.87663, 1.65351], [7.455785, 4.373341, 1.914371], [5.31223, 1.237713, 2.527618], [7.480338, 6.89911, 2.870238], [5.293002, 3.849101, 3.362913], [7.410826, 2.355627, 3.564217], [5.387998, 6.390279, 4.264439], [7.415097, 4.694662, 4.601301], [6.136617, 6.047238, 14.582852], [8.371118, 4.351622, 14.24599], [6.132346, 1.232956, 13.545768], [8.276122, 6.8928, 13.344464], [6.201858, 3.842791, 12.851789], [8.29535, 2.350869, 12.509169], [6.177305, 6.368559, 11.895922], [8.308291, 4.86527, 11.635061], [6.156693, 1.811293, 11.014543], [8.297439, 0.264154, 10.746662], [6.174224, 4.346569, 10.142377], [8.295412, 2.818672, 9.844587], [6.172198, 6.901087, 9.240302], [8.312943, 5.353948, 8.972421], [6.161345, 2.299971, 8.351903], [8.292331, 0.796682, 8.091042], [6.174286, 4.814372, 7.477795], [8.267778, 3.322451, 7.135175], [6.193514, 0.272442, 6.6425], [8.33729, 5.932286, 6.441196], [6.098518, 2.81362, 5.740974], [8.333019, 1.118003, 5.404112]]}}, {"cell": "Σ7(21-30) tilt boundary with one In", "site": "in place of one Ru, 0.2 Å from site 2, 10 neighbours at 2.64–2.89 Å and the next at 3.48", "energy_from_the_grain_eV": -1.015, "k_mesh": [4, 5, 2], "energy_eV": -518088.4354327989, "stress_GPa": [[-3.2599, -0.1532, 0.5162], [-0.1532, -2.4472, 0.4721], [0.5162, 0.4721, -1.9217]], "total_site_moment_bohr_magnetons": 0.0, "start_made_by": "relaxation in the learned potential PET-OMat", "start_angstrom": {"symbols": ["Ru", "Ru", "Ru", "Ru", "Ru", "Ru", "Ru", "Ru", "Ru", "Ru", "Ru", "Ru", "Ru", "Ru", "Ru", "Ru", "Ru", "Ru", "Ru", "Ru", "Ru", "Ru", "Ru", "Ru", "Ru", "Ru", "Ru", "Ru", "Ru", "Ru", "Ru", "Ru", "Ru", "Ru", "Ru", "Ru", "Ru", "Ru", "Ru", "Ru", "Ru", "Ru", "In", "Ru", "Ru", "Ru", "Ru", "Ru", "Ru", "Ru", "Ru", "Ru", "Ru", "Ru", "Ru", "Ru", "Ru", "Ru", "Ru", "Ru", "Ru", "Ru", "Ru", "Ru", "Ru", "Ru", "Ru", "Ru", "Ru", "Ru", "Ru", "Ru", "Ru", "Ru", "Ru", "Ru", "Ru", "Ru", "Ru", "Ru", "Ru", "Ru", "Ru", "Ru", "Ru", "Ru", "Ru", "Ru"], "cell": [[8.5232, 0.0, 0.0], [0.0, 7.153318, 0.0], [1.70464, 0.0, 19.963102]], "positions": [[2.811486, 2.481865, 15.37744], [4.831943, 0.797342, 15.72718], [2.824169, 4.824555, 16.424856], [4.938108, 3.335327, 16.615454], [2.749695, 0.286065, 17.114492], [4.922932, 5.950186, 17.450257], [2.778532, 2.813379, 18.056625], [4.911136, 1.314333, 18.325337], [2.802337, 5.416088, 18.942189], [4.9261, 3.86585, 19.204497], [2.789016, 0.800211, 19.815616], [3.223093, 6.427314, 0.148123], [1.08647, 3.35393, 0.733791], [3.212961, 1.809681, 1.020434], [1.096048, 5.913339, 1.627906], [3.234509, 4.405408, 1.874399], [1.096883, 1.271724, 2.507496], [3.247247, 6.929344, 2.867222], [1.061543, 3.904342, 3.269305], [3.260821, 2.387863, 3.544683], [1.124744, 6.432873, 4.25952], [3.201795, 4.807278, 4.544466], [1.85073, 6.038639, 14.603823], [4.101613, 4.356589, 14.249938], [1.857208, 1.21667, 13.559414], [3.992638, 6.884001, 13.365878], [1.922443, 3.826336, 12.877196], [4.011742, 2.335485, 12.539168], [1.892748, 6.352152, 11.923037], [4.022412, 4.847756, 11.658455], [1.868768, 1.803069, 11.030271], [4.008975, 0.246878, 10.773143], [1.88546, 4.320979, 10.168982], [4.012026, 2.796509, 9.871931], [1.878669, 6.860777, 9.271571], [4.032168, 5.335369, 9.012717], [1.872636, 2.253102, 8.426969], [3.992911, 0.766896, 8.107999], [1.893405, 4.847231, 7.546901], [4.006782, 3.302605, 7.184432], [1.884691, 0.193354, 6.670709], [4.07024, 5.877609, 6.463801], [1.707428, 2.779124, 5.664643], [4.049059, 1.074431, 5.390285], [7.072944, 2.480112, 15.379629], [9.094988, 0.797094, 15.727269], [7.084847, 4.823561, 16.425475], [9.199335, 3.335151, 16.614759], [7.011731, 0.285119, 17.11286], [9.183952, 5.949538, 17.448669], [7.040427, 2.812174, 18.059113], [9.172451, 1.314197, 18.326516], [7.063675, 5.415071, 18.943984], [9.184717, 3.865423, 19.203966], [7.049028, 0.796883, 19.814633], [7.483211, 6.425209, 0.146072], [5.350997, 3.348386, 0.745134], [7.472056, 1.807221, 1.021723], [5.359617, 5.910426, 1.637736], [7.477956, 4.404878, 1.875177], [5.366733, 1.258876, 2.502095], [7.511101, 6.925385, 2.852322], [5.3393, 3.887511, 3.341584], [7.458939, 2.382188, 3.565919], [5.418503, 6.424384, 4.269258], [7.449716, 4.714805, 4.565913], [6.111688, 6.03985, 14.605473], [8.362674, 4.355817, 14.25094], [6.118206, 1.218254, 13.560967], [8.255161, 6.883012, 13.367516], [6.184333, 3.825105, 12.8769], [8.275891, 2.334627, 12.541105], [6.154153, 6.350609, 11.925631], [8.285318, 4.847073, 11.658729], [6.129416, 1.793793, 11.041621], [8.270617, 0.246266, 10.777922], [6.145073, 4.322943, 10.179334], [8.261453, 2.791181, 9.872477], [6.140138, 6.882373, 9.276181], [8.273823, 5.331185, 9.011236], [6.117623, 2.257448, 8.388028], [8.261224, 0.766624, 8.12056], [6.136328, 4.797907, 7.52547], [8.17492, 3.299744, 7.217221], [6.143287, 0.229663, 6.693054], [8.29764, 5.867034, 6.471713], [6.075967, 2.823591, 5.742496], [8.181414, 1.031821, 5.438699]]}, "relaxed_by_dft_angstrom": {"symbols": ["Ru", "Ru", "Ru", "Ru", "Ru", "Ru", "Ru", "Ru", "Ru", "Ru", "Ru", "Ru", "Ru", "Ru", "Ru", "Ru", "Ru", "Ru", "Ru", "Ru", "Ru", "Ru", "Ru", "Ru", "Ru", "Ru", "Ru", "Ru", "Ru", "Ru", "Ru", "Ru", "Ru", "Ru", "Ru", "Ru", "Ru", "Ru", "Ru", "Ru", "Ru", "Ru", "In", "Ru", "Ru", "Ru", "Ru", "Ru", "Ru", "Ru", "Ru", "Ru", "Ru", "Ru", "Ru", "Ru", "Ru", "Ru", "Ru", "Ru", "Ru", "Ru", "Ru", "Ru", "Ru", "Ru", "Ru", "Ru", "Ru", "Ru", "Ru", "Ru", "Ru", "Ru", "Ru", "Ru", "Ru", "Ru", "Ru", "Ru", "Ru", "Ru", "Ru", "Ru", "Ru", "Ru", "Ru", "Ru"], "cell": [[8.5232, 0.0, 0.0], [0.0, 7.153318, 0.0], [1.70464, 0.0, 19.963102]], "positions": [[2.811652, 2.476973, 15.379046], [4.837174, 0.797489, 15.727283], [2.831901, 4.821568, 16.426287], [4.94072, 3.332402, 16.611792], [2.751977, 0.279337, 17.109764], [4.926365, 5.94649, 17.444867], [2.783496, 2.809802, 18.056348], [4.91514, 1.309277, 18.320888], [2.808458, 5.41465, 18.942122], [4.930589, 3.86271, 19.204741], [2.793597, 0.798526, 19.815123], [3.231008, 6.422443, 0.14795], [1.095505, 3.347612, 0.732824], [3.218184, 1.807076, 1.018154], [1.101074, 5.901365, 1.629515], [3.239535, 4.402867, 1.876207], [1.108068, 1.260153, 2.486133], [3.248367, 6.922998, 2.854697], [1.067469, 3.895724, 3.273556], [3.258271, 2.376096, 3.535526], [1.134213, 6.429544, 4.263345], [3.212906, 4.791029, 4.554798], [1.851018, 6.037933, 14.6039], [4.099654, 4.360819, 14.251265], [1.847859, 1.219414, 13.558444], [3.991617, 6.886169, 13.368406], [1.920887, 3.828843, 12.879235], [4.008648, 2.340577, 12.547538], [1.889799, 6.355316, 11.924814], [4.014435, 4.854719, 11.659273], [1.863105, 1.806826, 11.032789], [4.005639, 0.252153, 10.774191], [1.880819, 4.323034, 10.164131], [4.004504, 2.796114, 9.869556], [1.878233, 6.870386, 9.264892], [4.026038, 5.349601, 9.011767], [1.858629, 2.265092, 8.427759], [3.990784, 0.777201, 8.112696], [1.889599, 4.838866, 7.552091], [4.008903, 3.304377, 7.196214], [1.872814, 0.207451, 6.660887], [4.064228, 5.894577, 6.461475], [1.693288, 2.766492, 5.661912], [4.039396, 1.090694, 5.400899], [7.072022, 2.477621, 15.381131], [9.098668, 0.7984, 15.726175], [7.092541, 4.822677, 16.427269], [9.200807, 3.331302, 16.612095], [7.016588, 0.28022, 17.110685], [9.187661, 5.944807, 17.443792], [7.043976, 2.808515, 18.060804], [9.177079, 1.30985, 18.323149], [7.070513, 5.412715, 18.944689], [9.190337, 3.860095, 19.202399], [7.052654, 0.792621, 19.813121], [7.491201, 6.420368, 0.146893], [5.358632, 3.343063, 0.744432], [7.476583, 1.803488, 1.01819], [5.365213, 5.903827, 1.638912], [7.482879, 4.398199, 1.874092], [5.374349, 1.251545, 2.489346], [7.512626, 6.920933, 2.84727], [5.34747, 3.878135, 3.339889], [7.474177, 2.371038, 3.560011], [5.414807, 6.429833, 4.269395], [7.47077, 4.714283, 4.555042], [6.112293, 6.037717, 14.60539], [8.361733, 4.358377, 14.25129], [6.112633, 1.219409, 13.56205], [8.254829, 6.882993, 13.369124], [6.181739, 3.829302, 12.879791], [8.270722, 2.339747, 12.544057], [6.152238, 6.351493, 11.923921], [8.281738, 4.852472, 11.658513], [6.122147, 1.800027, 11.047862], [8.269556, 0.25366, 10.780756], [6.139111, 4.326405, 10.179356], [8.257107, 2.793023, 9.875858], [6.137458, 6.891588, 9.280085], [8.269901, 5.33885, 9.009515], [6.107378, 2.261757, 8.392873], [8.260754, 0.772336, 8.128361], [6.125201, 4.80604, 7.537506], [8.162196, 3.307503, 7.23315], [6.135763, 0.240538, 6.693722], [8.297628, 5.861011, 6.475264], [6.072931, 2.851224, 5.742902], [8.146719, 1.021575, 5.440406]]}}, {"cell": "Σ7(21-30) tilt boundary with one In", "site": "in place of one Ru, 0.1 Å from site 3, 9 neighbours at 2.51–2.80 Å and the next at 3.19", "energy_from_the_grain_eV": -0.219, "k_mesh": [4, 5, 2], "energy_eV": -518087.6333617292, "stress_GPa": [[-3.5722, 0.0282, -0.5217], [0.0282, -2.6679, -0.0355], [-0.5217, -0.0355, -2.043]], "total_site_moment_bohr_magnetons": 0.0, "start_made_by": "relaxation in the learned potential PET-OMat", "start_angstrom": {"symbols": ["Ru", "Ru", "Ru", "Ru", "Ru", "Ru", "Ru", "Ru", "Ru", "Ru", "Ru", "Ru", "Ru", "Ru", "Ru", "Ru", "Ru", "Ru", "Ru", "Ru", "Ru", "Ru", "Ru", "Ru", "Ru", "Ru", "Ru", "Ru", "Ru", "Ru", "Ru", "Ru", "Ru", "Ru", "Ru", "Ru", "Ru", "Ru", "Ru", "Ru", "Ru", "Ru", "Ru", "Ru", "Ru", "Ru", "Ru", "Ru", "Ru", "Ru", "Ru", "Ru", "Ru", "Ru", "Ru", "Ru", "Ru", "Ru", "Ru", "Ru", "Ru", "Ru", "Ru", "Ru", "Ru", "In", "Ru", "Ru", "Ru", "Ru", "Ru", "Ru", "Ru", "Ru", "Ru", "Ru", "Ru", "Ru", "Ru", "Ru", "Ru", "Ru", "Ru", "Ru", "Ru", "Ru", "Ru", "Ru"], "cell": [[8.5232, 0.0, 0.0], [0.0, 7.153318, 0.0], [1.70464, 0.0, 19.963102]], "positions": [[2.786656, 2.477788, 15.386911], [4.808437, 0.781771, 15.715831], [2.784238, 4.805641, 16.424025], [4.903561, 3.314208, 16.620582], [2.712365, 0.267267, 17.105992], [4.880337, 5.929626, 17.442187], [2.733419, 2.787849, 18.065106], [4.86306, 1.286014, 18.322607], [2.752132, 5.39165, 18.941834], [4.871052, 3.844693, 19.203113], [2.734407, 0.76582, 19.811014], [3.165385, 6.388784, 0.153007], [1.035423, 3.323978, 0.746914], [3.145632, 1.783157, 1.008777], [1.03119, 5.866685, 1.647176], [3.158651, 4.366115, 1.892395], [1.030555, 1.249825, 2.505894], [3.18008, 6.906351, 2.81385], [1.04729, 3.835786, 3.349041], [3.127514, 2.33613, 3.581615], [1.147797, 6.428574, 4.255644], [3.145303, 4.703358, 4.586738], [1.883405, 6.05578, 14.594237], [4.120408, 4.357365, 14.262426], [1.885569, 1.231837, 13.555653], [4.027056, 6.892601, 13.35798], [1.957079, 3.844187, 12.87783], [4.050492, 2.353327, 12.530905], [1.935523, 6.367969, 11.915123], [4.06762, 4.863218, 11.657396], [1.917338, 1.813627, 11.037981], [4.060143, 0.264609, 10.769567], [1.941691, 4.345195, 10.175121], [4.060865, 2.818472, 9.869486], [1.937073, 6.90327, 9.271887], [4.076093, 5.358059, 9.002238], [1.93731, 2.30016, 8.384627], [4.060525, 0.794393, 8.124926], [1.958772, 4.807865, 7.529795], [4.045117, 3.327701, 7.159426], [1.974154, 0.292501, 6.67574], [4.090058, 5.932602, 6.449769], [1.852883, 2.831298, 5.779075], [4.06246, 1.154198, 5.449283], [7.048723, 2.47678, 15.384978], [9.072579, 0.781867, 15.71757], [7.045935, 4.805131, 16.422788], [9.16605, 3.315334, 16.6214], [6.973214, 0.26699, 17.101507], [9.142345, 5.929343, 17.440865], [6.99563, 2.787445, 18.062248], [9.125225, 1.286167, 18.322284], [7.011866, 5.391051, 18.937141], [9.135899, 3.841991, 19.214159], [6.989968, 0.766677, 19.805484], [7.427964, 6.390741, 0.147544], [5.282676, 3.327343, 0.735779], [7.411024, 1.780881, 1.00656], [5.294237, 5.857292, 1.644036], [7.430452, 4.347556, 1.850284], [5.268925, 1.250941, 2.475978], [7.440479, 6.963432, 2.791299], [5.221031, 3.821775, 3.317201], [7.364248, 2.293572, 3.570875], [5.266821, 6.454576, 4.218584], [7.352835, 4.831882, 4.611334], [6.143886, 6.055971, 14.592849], [8.38079, 4.35877, 14.26422], [6.144908, 1.231825, 13.553625], [8.288441, 6.893067, 13.359141], [6.21753, 3.843827, 12.873524], [8.312389, 2.353567, 12.535064], [6.196329, 6.367359, 11.913826], [8.329198, 4.864063, 11.662588], [6.178347, 1.812583, 11.036118], [8.319222, 0.268283, 10.774246], [6.194882, 4.344331, 10.169078], [8.319591, 2.820942, 9.875151], [6.197429, 6.895166, 9.261421], [8.33855, 5.345963, 9.021984], [6.187248, 2.291177, 8.377877], [8.317424, 0.804685, 8.121708], [6.199359, 4.808755, 7.519283], [8.303842, 3.332744, 7.212849], [6.20875, 0.261498, 6.659969], [8.433754, 5.979467, 6.553655], [6.146402, 2.714864, 5.739935], [8.376382, 1.134388, 5.446878]]}, "relaxed_by_dft_angstrom": {"symbols": ["Ru", "Ru", "Ru", "Ru", "Ru", "Ru", "Ru", "Ru", "Ru", "Ru", "Ru", "Ru", "Ru", "Ru", "Ru", "Ru", "Ru", "Ru", "Ru", "Ru", "Ru", "Ru", "Ru", "Ru", "Ru", "Ru", "Ru", "Ru", "Ru", "Ru", "Ru", "Ru", "Ru", "Ru", "Ru", "Ru", "Ru", "Ru", "Ru", "Ru", "Ru", "Ru", "Ru", "Ru", "Ru", "Ru", "Ru", "Ru", "Ru", "Ru", "Ru", "Ru", "Ru", "Ru", "Ru", "Ru", "Ru", "Ru", "Ru", "Ru", "Ru", "Ru", "Ru", "Ru", "Ru", "In", "Ru", "Ru", "Ru", "Ru", "Ru", "Ru", "Ru", "Ru", "Ru", "Ru", "Ru", "Ru", "Ru", "Ru", "Ru", "Ru", "Ru", "Ru", "Ru", "Ru", "Ru", "Ru"], "cell": [[8.5232, 0.0, 0.0], [0.0, 7.153318, 0.0], [1.70464, 0.0, 19.963102]], "positions": [[2.785434, 2.476891, 15.389178], [4.810015, 0.783633, 15.715575], [2.792384, 4.806167, 16.425079], [4.906497, 3.313667, 16.616594], [2.717705, 0.270921, 17.106678], [4.885909, 5.931911, 17.439259], [2.73875, 2.787963, 18.066854], [4.870349, 1.288953, 18.320477], [2.760088, 5.394174, 18.940422], [4.878669, 3.845539, 19.202472], [2.744471, 0.76417, 19.810007], [3.175729, 6.38883, 0.150258], [1.0402, 3.326763, 0.740641], [3.151486, 1.785862, 1.009065], [1.048401, 5.865539, 1.642666], [3.1668, 4.367304, 1.877853], [1.038491, 1.248139, 2.512015], [3.193691, 6.907749, 2.819453], [1.083671, 3.826812, 3.343307], [3.151134, 2.334124, 3.584913], [1.151884, 6.423324, 4.260898], [3.16453, 4.701265, 4.587098], [1.878482, 6.049702, 14.595673], [4.119454, 4.35652, 14.261337], [1.884773, 1.226062, 13.556447], [4.022867, 6.886796, 13.360531], [1.949933, 3.84376, 12.881976], [4.043163, 2.353444, 12.533396], [1.927924, 6.365557, 11.914293], [4.060233, 4.861856, 11.657061], [1.904967, 1.812269, 11.042297], [4.054414, 0.264623, 10.773429], [1.932052, 4.343189, 10.175891], [4.05149, 2.816125, 9.870621], [1.929402, 6.899239, 9.277484], [4.063146, 5.355556, 9.007279], [1.927665, 2.300207, 8.388642], [4.04827, 0.792583, 8.131122], [1.940009, 4.806173, 7.53995], [4.032677, 3.331645, 7.16226], [1.960344, 0.285586, 6.683253], [4.087375, 5.920822, 6.459377], [1.8471, 2.836425, 5.780149], [4.035759, 1.140541, 5.472187], [7.049827, 2.475072, 15.384045], [9.076453, 0.78686, 15.716804], [7.048149, 4.804771, 16.422551], [9.16919, 3.316617, 16.618188], [6.978574, 0.269926, 17.09732], [9.148145, 5.931778, 17.428694], [7.000608, 2.787097, 18.062418], [9.131595, 1.290454, 18.321864], [7.021905, 5.393197, 18.932854], [9.141542, 3.846476, 19.211268], [6.997372, 0.766503, 19.801028], [7.438659, 6.390321, 0.144051], [5.292414, 3.327349, 0.733036], [7.423445, 1.786983, 1.001917], [5.300827, 5.855447, 1.638457], [7.438064, 4.344745, 1.844435], [5.288071, 1.247628, 2.45973], [7.446637, 6.958973, 2.771378], [5.230645, 3.831851, 3.326673], [7.35926, 2.292148, 3.572497], [5.282535, 6.465639, 4.224484], [7.392171, 4.831631, 4.574931], [6.142241, 6.053905, 14.5925], [8.378603, 4.36107, 14.263484], [6.137176, 1.229417, 13.5523], [8.283769, 6.892799, 13.360862], [6.211786, 3.842299, 12.876804], [8.306552, 2.352523, 12.546178], [6.190512, 6.364942, 11.91446], [8.318975, 4.864178, 11.664107], [6.170544, 1.811949, 11.038636], [8.312239, 0.266795, 10.776843], [6.184358, 4.342049, 10.166027], [8.311731, 2.820594, 9.874718], [6.186122, 6.893437, 9.264182], [8.325457, 5.345816, 9.024925], [6.173476, 2.290941, 8.373853], [8.3006, 0.811968, 8.121238], [6.186503, 4.809451, 7.534969], [8.294944, 3.326009, 7.233015], [6.19318, 0.261732, 6.657013], [8.418806, 5.988037, 6.552405], [6.137248, 2.738619, 5.727436], [8.370199, 1.144987, 5.445617]]}}, {"cell": "clean (11-22) twin boundary", "k_mesh": [5, 5, 2], "energy_eV": -471251.61963105586, "stress_GPa": [[1.8758, 0.0, -0.0], [0.0, 1.0378, 0.0626], [-0.0, 0.0626, -0.0302]], "total_site_moment_bohr_magnetons": 0.0, "start_made_by": "relaxation in the learned potential PET-OMat", "start_angstrom": {"symbols": ["Ru", "Ru", "Ru", "Ru", "Ru", "Ru", "Ru", "Ru", "Ru", "Ru", "Ru", "Ru", "Ru", "Ru", "Ru", "Ru", "Ru", "Ru", "Ru", "Ru", "Ru", "Ru", "Ru", "Ru", "Ru", "Ru", "Ru", "Ru", "Ru", "Ru", "Ru", "Ru", "Ru", "Ru", "Ru", "Ru", "Ru", "Ru", "Ru", "Ru", "Ru", "Ru", "Ru", "Ru", "Ru", "Ru", "Ru", "Ru", "Ru", "Ru", "Ru", "Ru", "Ru", "Ru", "Ru", "Ru", "Ru", "Ru", "Ru", "Ru", "Ru", "Ru", "Ru", "Ru", "Ru", "Ru", "Ru", "Ru", "Ru", "Ru", "Ru", "Ru", "Ru", "Ru", "Ru", "Ru", "Ru", "Ru", "Ru", "Ru"], "cell": [[4.682946, 5.046903, -0.0], [-4.682946, 5.046903, -0.0], [0.0, -1.429956, 23.09771]], "positions": [[1.936356, 5.600171, 18.012226], [-1.932537, 3.076719, 18.012226], [-0.398132, -0.16113, 19.093845], [0.40195, 2.362321, 19.093845], [1.94678, 4.169196, 20.263036], [-1.942961, 1.645745, 20.263036], [-0.384989, 3.447389, 21.38852], [0.388808, 0.923937, 21.38852], [-2.73082, 2.715819, 22.542495], [2.734638, 5.239271, 22.542495], [-0.389347, 8.474634, 0.574299], [0.393165, 5.951182, 0.574299], [1.956483, 2.696162, 1.728274], [-1.952665, 5.219613, 1.728274], [-0.394693, 7.021257, 2.853759], [-4.284434, 4.497806, 2.853759], [-2.739604, 6.30468, 4.02295], [2.743423, 3.781229, 4.02295], [-0.405117, 5.590282, 5.104569], [0.408935, 8.113734, 5.104569], [-0.401537, 6.307587, 16.762403], [0.405355, 3.784136, 16.762403], [1.936608, 5.595296, 15.511534], [2.750156, 3.071845, 15.511534], [-0.398147, 4.881123, 14.43096], [0.401965, 2.357672, 14.43096], [1.9464, 4.161735, 13.259635], [-1.942581, 1.638284, 13.259635], [-0.386938, 3.440941, 12.138965], [0.390757, 5.964393, 12.138965], [1.954535, 2.702609, 10.977829], [2.73223, 5.22606, 10.977829], [-0.395073, 1.981815, 9.85716], [0.398891, 4.505266, 9.85716], [1.943326, 6.30933, 8.685835], [2.743438, 3.785878, 8.685835], [-0.404865, 5.595157, 7.605261], [0.408683, 3.071705, 7.605261], [1.939936, 4.882866, 6.354392], [-1.936118, 7.406317, 6.354392], [-2.74659, 5.600171, 18.012226], [2.750408, 3.076719, 18.012226], [-0.398132, 4.885773, 19.093845], [0.40195, 7.409224, 19.093845], [-2.736166, 4.169196, 20.263036], [-1.942961, 6.692647, 20.263036], [4.297956, 3.447389, 21.38852], [0.388808, 5.97084, 21.38852], [1.952126, 2.715819, 22.542495], [-1.948308, 5.239271, 22.542495], [-0.389347, 3.427731, 0.574299], [0.393165, 0.904279, 0.574299], [1.956483, 7.743064, 1.728274], [2.730281, 5.219613, 1.728274], [-0.394693, 1.974354, 2.853759], [0.398511, 4.497806, 2.853759], [1.943341, 6.30468, 4.02295], [-1.939523, 3.781229, 4.02295], [-0.405117, 0.54338, 5.104569], [0.408935, 3.066831, 5.104569], [-0.401537, 1.260684, 16.762403], [-4.277591, 3.784136, 16.762403], [-2.746338, 5.595296, 15.511534], [-1.93279, 3.071845, 15.511534], [-0.398147, -0.16578, 14.43096], [0.401965, 7.404574, 14.43096], [-2.736546, 4.161735, 13.259635], [-1.942581, 6.685187, 13.259635], [-0.386938, 8.487844, 12.138965], [0.390757, 0.91749, 12.138965], [-2.728411, 2.702609, 10.977829], [-1.950716, 5.22606, 10.977829], [-0.395073, 7.028718, 9.85716], [-4.284054, 4.505266, 9.85716], [-2.73962, 6.30933, 8.685835], [-1.939508, 3.785878, 8.685835], [-0.404865, 0.548254, 7.605261], [0.408683, 8.118608, 7.605261], [-2.743009, 4.882866, 6.354392], [-1.936118, 2.359414, 6.354392]]}, "relaxed_by_dft_angstrom": {"symbols": ["Ru", "Ru", "Ru", "Ru", "Ru", "Ru", "Ru", "Ru", "Ru", "Ru", "Ru", "Ru", "Ru", "Ru", "Ru", "Ru", "Ru", "Ru", "Ru", "Ru", "Ru", "Ru", "Ru", "Ru", "Ru", "Ru", "Ru", "Ru", "Ru", "Ru", "Ru", "Ru", "Ru", "Ru", "Ru", "Ru", "Ru", "Ru", "Ru", "Ru", "Ru", "Ru", "Ru", "Ru", "Ru", "Ru", "Ru", "Ru", "Ru", "Ru", "Ru", "Ru", "Ru", "Ru", "Ru", "Ru", "Ru", "Ru", "Ru", "Ru", "Ru", "Ru", "Ru", "Ru", "Ru", "Ru", "Ru", "Ru", "Ru", "Ru", "Ru", "Ru", "Ru", "Ru", "Ru", "Ru", "Ru", "Ru", "Ru", "Ru"], "cell": [[4.682946, 5.046903, 0.0], [-4.682946, 5.046903, 0.0], [0.0, -1.429956, 23.09771]], "positions": [[1.939258, 5.599033, 18.01309], [-1.93544, 3.075581, 18.01309], [-0.406529, -0.155664, 19.085657], [0.410347, 2.367787, 19.085657], [1.948109, 4.169616, 20.267463], [-1.94429, 1.646165, 20.267463], [-0.388038, 3.449269, 21.385978], [0.391856, 0.925818, 21.385978], [-2.73107, 2.711311, 22.546359], [2.734889, 5.234763, 22.546359], [-0.389597, 8.479142, 0.570435], [0.393416, 5.95569, 0.570435], [1.953435, 2.694281, 1.730817], [-1.949617, 5.217732, 1.730817], [-0.393364, 7.020837, 2.849332], [-4.285763, 4.497385, 2.849332], [-2.748002, 6.299214, 4.031138], [2.75182, 3.775763, 4.031138], [-0.402215, 5.59142, 5.103704], [0.406033, 8.114872, 5.103704], [-0.407131, 6.328487, 16.761617], [0.41095, 3.805036, 16.761617], [1.941139, 5.592477, 15.512982], [2.745625, 3.069026, 15.512982], [-0.407214, 4.881771, 14.439165], [0.411032, 2.35832, 14.439165], [1.949992, 4.158378, 13.253565], [-1.946174, 1.634926, 13.253565], [-0.389799, 3.446224, 12.144681], [0.393618, 5.969675, 12.144681], [1.951674, 2.697327, 10.972114], [2.735091, 5.220778, 10.972114], [-0.391481, 1.985172, 9.86323], [0.395299, 4.508624, 9.86323], [1.934259, 6.308682, 8.67763], [2.752505, 3.78523, 8.67763], [-0.400334, 5.597976, 7.603812], [0.404152, 3.074524, 7.603812], [1.934342, 4.861966, 6.355178], [-1.930523, 7.385417, 6.355178], [-2.743688, 5.599033, 18.01309], [2.747506, 3.075581, 18.01309], [-0.406529, 4.891239, 19.085657], [0.410347, 7.41469, 19.085657], [-2.734837, 4.169616, 20.267463], [-1.94429, 6.693068, 20.267463], [4.294908, 3.449269, 21.385978], [0.391856, 5.972721, 21.385978], [1.951876, 2.711311, 22.546359], [-1.948057, 5.234763, 22.546359], [-0.389597, 3.432239, 0.570435], [0.393416, 0.908787, 0.570435], [1.953435, 7.741184, 1.730817], [2.733329, 5.217732, 1.730817], [-0.393364, 1.973934, 2.849332], [0.397183, 4.497385, 2.849332], [1.934944, 6.299214, 4.031138], [-1.931126, 3.775763, 4.031138], [-0.402215, 0.544517, 5.103704], [0.406033, 3.067969, 5.103704], [-0.407131, 1.281584, 16.761617], [-4.271996, 3.805036, 16.761617], [-2.741807, 5.592477, 15.512982], [-1.937321, 3.069026, 15.512982], [-0.407214, -0.165132, 14.439165], [0.411032, 7.405223, 14.439165], [-2.732954, 4.158378, 13.253565], [-1.946174, 6.681829, 13.253565], [-0.389799, 8.493127, 12.144681], [0.393618, 0.922772, 12.144681], [-2.731272, 2.697327, 10.972114], [-1.947855, 5.220778, 10.972114], [-0.391481, 7.032075, 9.86323], [-4.287647, 4.508624, 9.86323], [-2.748687, 6.308682, 8.67763], [-1.930441, 3.78523, 8.67763], [-0.400334, 0.551073, 7.603812], [0.404152, 8.121427, 7.603812], [-2.748604, 4.861966, 6.355178], [-1.930523, 2.338514, 6.355178]]}}, {"cell": "(11-22) twin boundary with one In", "site": "in place of one Ru, 0.1 Å from site 3, with like sites only 2.65 Å apart, 12 neighbours at 2.68–2.82 Å and the next at 3.72", "energy_from_the_grain_eV": -0.512, "k_mesh": [5, 5, 2], "energy_eV": -470972.2308368887, "stress_GPa": [[0.1759, -0.203, 0.0105], [-0.203, -0.7474, 0.0736], [0.0105, 0.0736, -1.6093]], "total_site_moment_bohr_magnetons": 0.0, "start_made_by": "relaxation in the learned potential PET-OMat", "start_angstrom": {"symbols": ["Ru", "Ru", "Ru", "Ru", "Ru", "Ru", "Ru", "Ru", "Ru", "Ru", "Ru", "Ru", "Ru", "Ru", "Ru", "Ru", "Ru", "Ru", "Ru", "Ru", "Ru", "Ru", "Ru", "Ru", "Ru", "Ru", "Ru", "Ru", "Ru", "Ru", "Ru", "Ru", "Ru", "Ru", "Ru", "Ru", "Ru", "Ru", "Ru", "Ru", "Ru", "Ru", "Ru", "Ru", "Ru", "Ru", "Ru", "Ru", "Ru", "Ru", "Ru", "Ru", "Ru", "Ru", "Ru", "Ru", "Ru", "Ru", "Ru", "Ru", "Ru", "In", "Ru", "Ru", "Ru", "Ru", "Ru", "Ru", "Ru", "Ru", "Ru", "Ru", "Ru", "Ru", "Ru", "Ru", "Ru", "Ru", "Ru", "Ru"], "cell": [[4.682946, 5.046903, 0.0], [-4.682946, 5.046903, 0.0], [0.0, -1.429956, 23.09771]], "positions": [[1.947647, 5.601075, 18.028038], [-1.879528, 3.074193, 18.055171], [-0.419858, -0.127995, 19.142077], [0.418126, 2.361289, 19.100031], [1.949783, 4.174955, 20.289435], [-1.948522, 1.654444, 20.294228], [-0.385544, 3.452593, 21.411357], [0.398476, 0.933303, 21.416191], [-2.727859, 2.717935, 22.568756], [2.737359, 5.240213, 22.567279], [-0.386186, 8.482442, 0.588967], [0.398153, 5.958677, 0.588863], [1.95653, 2.698333, 1.745322], [-1.946093, 5.222708, 1.745376], [-0.390243, 7.024647, 2.8601], [-4.28228, 4.500901, 2.860837], [-2.74494, 6.303045, 4.039127], [2.75518, 3.779588, 4.039516], [-0.397943, 5.594908, 5.1087], [0.40862, 8.118062, 5.108666], [-0.439913, 6.23412, 16.765321], [0.41889, 3.799306, 16.765506], [1.95068, 5.593415, 15.508891], [2.67984, 3.056297, 15.504743], [-0.391462, 4.889929, 14.423081], [0.417489, 2.350515, 14.433775], [1.951365, 4.162675, 13.241143], [-1.951331, 1.641901, 13.236662], [-0.387494, 3.448355, 12.128879], [0.394347, 5.973643, 12.13584], [1.955169, 2.700279, 10.966592], [2.73736, 5.225264, 10.961477], [-0.388181, 1.988827, 9.854621], [0.399579, 4.509853, 9.854988], [1.93714, 6.311568, 8.674051], [2.755397, 3.78769, 8.673711], [-0.396634, 5.600795, 7.603531], [0.407387, 3.077034, 7.601774], [1.938, 4.864691, 6.356418], [-1.927389, 7.387242, 6.357128], [-2.720071, 5.625756, 18.052539], [2.682159, 3.063073, 18.029856], [-0.39071, 4.900589, 19.111547], [0.423682, 7.387615, 19.157089], [-2.7264, 4.174858, 20.278712], [-1.934284, 6.70185, 20.293983], [4.299055, 3.45961, 21.413921], [0.392586, 5.978244, 21.40476], [1.955675, 2.714907, 22.56135], [-1.946183, 5.238511, 22.563232], [-0.386279, 3.436924, 0.588488], [0.396535, 0.912763, 0.588079], [1.956334, 7.74539, 1.74446], [2.735987, 5.221276, 1.744281], [-0.390656, 1.977335, 2.860862], [0.40044, 4.500269, 2.860703], [1.937965, 6.302811, 4.03953], [-1.928097, 3.779773, 4.039726], [-0.398244, 0.547903, 5.108326], [0.408513, 3.071176, 5.108672], [-0.397526, 1.328709, 16.766327], [-4.247646, 3.723701, 16.766706], [-2.718383, 5.620121, 15.482652], [-1.882765, 3.067151, 15.481783], [-0.420137, -0.139114, 14.392787], [0.423754, 7.376125, 14.378168], [-2.725001, 4.162913, 13.252329], [-1.936579, 6.688927, 13.235731], [-0.385698, 8.502658, 12.126591], [0.400085, 0.928979, 12.124485], [-2.728261, 2.70333, 10.959511], [-1.946267, 5.223151, 10.965484], [-0.388228, 7.034387, 9.854521], [-4.284984, 4.510618, 9.85561], [-2.745641, 6.31157, 8.67313], [-1.926729, 3.788843, 8.672779], [-0.396897, 0.553598, 7.602733], [0.407416, 8.124059, 7.601704], [-2.7451, 4.864755, 6.357211], [-1.927634, 2.340324, 6.357029]]}, "relaxed_by_dft_angstrom": {"symbols": ["Ru", "Ru", "Ru", "Ru", "Ru", "Ru", "Ru", "Ru", "Ru", "Ru", "Ru", "Ru", "Ru", "Ru", "Ru", "Ru", "Ru", "Ru", "Ru", "Ru", "Ru", "Ru", "Ru", "Ru", "Ru", "Ru", "Ru", "Ru", "Ru", "Ru", "Ru", "Ru", "Ru", "Ru", "Ru", "Ru", "Ru", "Ru", "Ru", "Ru", "Ru", "Ru", "Ru", "Ru", "Ru", "Ru", "Ru", "Ru", "Ru", "Ru", "Ru", "Ru", "Ru", "Ru", "Ru", "Ru", "Ru", "Ru", "Ru", "Ru", "Ru", "In", "Ru", "Ru", "Ru", "Ru", "Ru", "Ru", "Ru", "Ru", "Ru", "Ru", "Ru", "Ru", "Ru", "Ru", "Ru", "Ru", "Ru", "Ru"], "cell": [[4.682946, 5.046903, 0.0], [-4.682946, 5.046903, 0.0], [0.0, -1.429956, 23.09771]], "positions": [[1.950204, 5.603655, 18.01802], [-1.873376, 3.069321, 18.053736], [-0.418754, -0.125664, 19.14451], [0.418551, 2.356618, 19.089449], [1.948505, 4.173749, 20.286104], [-1.95704, 1.655431, 20.29494], [-0.386143, 3.450094, 21.4108], [0.398826, 0.929327, 21.418745], [-2.728112, 2.722976, 22.568505], [2.737629, 5.24098, 22.56446], [-0.38723, 8.483037, 0.591809], [0.398157, 5.960554, 0.591841], [1.95523, 2.700158, 1.743637], [-1.948048, 5.224523, 1.744278], [-0.390906, 7.026501, 2.860104], [-4.283311, 4.501835, 2.861235], [-2.746403, 6.301151, 4.037088], [2.752848, 3.779651, 4.039437], [-0.399801, 5.59496, 5.111441], [0.407537, 8.118886, 5.109159], [-0.438062, 6.228898, 16.7668], [0.412428, 3.800366, 16.76606], [1.953403, 5.596382, 15.517152], [2.688473, 3.061659, 15.502388], [-0.387546, 4.883545, 14.421501], [0.419962, 2.348078, 14.445012], [1.950688, 4.161202, 13.243591], [-1.957518, 1.642606, 13.235228], [-0.388293, 3.44545, 12.129812], [0.39386, 5.971812, 12.14203], [1.953907, 2.69741, 10.969228], [2.737022, 5.227385, 10.963143], [-0.389711, 1.990946, 9.853333], [0.400828, 4.512619, 9.853682], [1.935927, 6.309976, 8.676161], [2.755957, 3.790131, 8.675448], [-0.399408, 5.600471, 7.603858], [0.405343, 3.077829, 7.602631], [1.937486, 4.866636, 6.357524], [-1.929496, 7.390418, 6.357162], [-2.7138, 5.622418, 18.057021], [2.688914, 3.069521, 18.032975], [-0.386964, 4.894045, 19.113293], [0.415959, 7.381794, 19.153989], [-2.726125, 4.171418, 20.276585], [-1.93265, 6.702686, 20.291684], [4.301183, 3.461516, 21.4131], [0.391326, 5.976891, 21.397306], [1.952669, 2.712739, 22.559472], [-1.94777, 5.243871, 22.561404], [-0.387798, 3.438893, 0.590283], [0.396026, 0.909276, 0.585834], [1.955502, 7.743746, 1.741943], [2.73643, 5.223471, 1.744147], [-0.390729, 1.979023, 2.860799], [0.398817, 4.501195, 2.861356], [1.93684, 6.304832, 4.039279], [-1.927719, 3.78177, 4.04053], [-0.400969, 0.549168, 5.108208], [0.40892, 3.071328, 5.108723], [-0.383213, 1.321933, 16.766978], [-4.250412, 3.720096, 16.767612], [-2.711737, 5.615128, 15.477246], [-1.875083, 3.06161, 15.480459], [-0.419199, -0.134524, 14.390952], [0.417921, 7.372506, 14.382116], [-2.724252, 4.159647, 13.253323], [-1.933396, 6.691233, 13.238158], [-0.38371, 8.503573, 12.126619], [0.400285, 0.924821, 12.120573], [-2.728579, 2.709854, 10.9593], [-1.946984, 5.230493, 10.966973], [-0.389168, 7.036125, 9.852109], [-4.285615, 4.509408, 9.857659], [-2.746737, 6.31328, 8.674239], [-1.929496, 3.789313, 8.674353], [-0.39797, 0.55376, 7.600428], [0.407384, 8.123779, 7.602678], [-2.745579, 4.86703, 6.357907], [-1.929237, 2.343929, 6.354903]]}}, {"cell": "(11-22) twin boundary with one In", "site": "in place of one Ru, 0.0 Å from site 1, with like sites only 2.50 Å apart, 11 neighbours at 2.60–2.81 Å and the next at 3.62", "energy_from_the_grain_eV": -0.248, "k_mesh": [5, 5, 2], "energy_eV": -470971.95693506516, "stress_GPa": [[0.3799, -0.0632, -0.1677], [-0.0632, -0.6961, 0.4143], [-0.1677, 0.4143, -2.013]], "total_site_moment_bohr_magnetons": 0.0, "start_made_by": "relaxation in the learned potential PET-OMat", "start_angstrom": {"symbols": ["Ru", "Ru", "Ru", "Ru", "Ru", "Ru", "Ru", "Ru", "Ru", "Ru", "Ru", "Ru", "Ru", "Ru", "Ru", "Ru", "Ru", "Ru", "Ru", "Ru", "Ru", "Ru", "Ru", "Ru", "Ru", "Ru", "Ru", "Ru", "Ru", "Ru", "Ru", "Ru", "Ru", "Ru", "Ru", "Ru", "Ru", "Ru", "Ru", "Ru", "Ru", "Ru", "Ru", "Ru", "Ru", "Ru", "Ru", "Ru", "Ru", "Ru", "Ru", "Ru", "Ru", "Ru", "Ru", "Ru", "Ru", "Ru", "Ru", "Ru", "Ru", "Ru", "Ru", "Ru", "Ru", "Ru", "Ru", "Ru", "Ru", "Ru", "Ru", "Ru", "Ru", "Ru", "Ru", "Ru", "In", "Ru", "Ru", "Ru"], "cell": [[4.682946, 5.046903, 0.0], [-4.682946, 5.046903, 0.0], [0.0, -1.429956, 23.09771]], "positions": [[1.942574, 5.602045, 18.02216], [-1.931031, 3.079046, 18.021536], [-0.403207, -0.151482, 19.090902], [0.413737, 2.37132, 19.089817], [1.949944, 4.174212, 20.268791], [-1.941696, 1.651447, 20.26831], [-0.387249, 3.455969, 21.383408], [0.392699, 0.931763, 21.383675], [-2.730178, 2.716881, 22.540417], [2.735828, 5.240687, 22.540844], [-0.391662, 8.485289, 0.559027], [0.392758, 5.963595, 0.563899], [1.950888, 2.703956, 1.719831], [-1.951266, 5.22675, 1.719785], [-0.393984, 7.028909, 2.840553], [-4.282583, 4.496261, 2.817288], [-2.754885, 6.303772, 4.02233], [2.736407, 3.773423, 4.012322], [-0.41103, 5.605698, 5.094912], [0.408204, 8.128873, 5.098365], [-0.401236, 6.329199, 16.774787], [0.416273, 3.804111, 16.773622], [1.94926, 5.587142, 15.528962], [2.752105, 3.06502, 15.5286], [-0.400657, 4.879705, 14.459884], [0.418432, 2.355897, 14.460649], [1.959941, 4.153378, 13.273596], [-1.937272, 1.627248, 13.277872], [-0.374715, 3.438862, 12.164927], [0.402971, 5.962859, 12.170178], [1.954826, 2.684015, 10.998841], [2.749864, 5.213314, 10.988112], [-0.39387, 2.022662, 9.939223], [0.405435, 4.511238, 9.895481], [1.904788, 6.316114, 8.731181], [2.729289, 3.736896, 8.719434], [-0.403009, 5.598394, 7.617082], [0.413333, 3.149917, 7.594978], [1.90133, 4.866616, 6.292855], [-1.929117, 7.39935, 6.370479], [-2.740401, 5.602394, 18.021804], [2.752351, 3.079106, 18.021543], [-0.403377, 4.895105, 19.091333], [0.413401, 7.417737, 19.089638], [-2.733706, 4.174398, 20.268726], [-1.942197, 6.697709, 20.268916], [4.295505, 3.454497, 21.382823], [0.393583, 5.978395, 21.383752], [1.950821, 2.717459, 22.541315], [-1.948343, 5.240512, 22.540077], [-0.390889, 3.441366, 0.560165], [0.392652, 0.915982, 0.558229], [1.951766, 7.751147, 1.717479], [2.72957, 5.223322, 1.717402], [-0.388692, 1.981248, 2.829502], [0.392611, 4.504682, 2.838409], [1.932986, 6.303126, 4.023804], [-1.933002, 3.782335, 4.002807], [-0.404959, 0.540801, 4.997415], [0.388767, 3.081648, 5.095696], [-0.401612, 1.281703, 16.775734], [-4.266217, 3.805113, 16.77459], [-2.733263, 5.589799, 15.527373], [-1.929787, 3.065196, 15.527546], [-0.398913, -0.168854, 14.458381], [0.419366, 7.400104, 14.461321], [-2.723895, 4.152655, 13.277733], [-1.937542, 6.676859, 13.269456], [-0.383733, 8.483914, 12.180766], [0.400879, 0.909474, 12.176405], [-2.713372, 2.684251, 11.000923], [-1.936627, 5.208817, 11.000878], [-0.388838, 7.030611, 9.873839], [-4.266681, 4.465301, 9.931548], [-2.680359, 6.31247, 8.722903], [-1.922041, 3.782493, 8.689758], [-0.36431, 0.564799, 7.592956], [0.449456, 8.061944, 7.623062], [-2.710383, 4.873746, 6.315568], [-1.965919, 2.370431, 6.313066]]}, "relaxed_by_dft_angstrom": {"symbols": ["Ru", "Ru", "Ru", "Ru", "Ru", "Ru", "Ru", "Ru", "Ru", "Ru", "Ru", "Ru", "Ru", "Ru", "Ru", "Ru", "Ru", "Ru", "Ru", "Ru", "Ru", "Ru", "Ru", "Ru", "Ru", "Ru", "Ru", "Ru", "Ru", "Ru", "Ru", "Ru", "Ru", "Ru", "Ru", "Ru", "Ru", "Ru", "Ru", "Ru", "Ru", "Ru", "Ru", "Ru", "Ru", "Ru", "Ru", "Ru", "Ru", "Ru", "Ru", "Ru", "Ru", "Ru", "Ru", "Ru", "Ru", "Ru", "Ru", "Ru", "Ru", "Ru", "Ru", "Ru", "Ru", "Ru", "Ru", "Ru", "Ru", "Ru", "Ru", "Ru", "Ru", "Ru", "Ru", "Ru", "In", "Ru", "Ru", "Ru"], "cell": [[4.682946, 5.046903, 0.0], [-4.682946, 5.046903, 0.0], [0.0, -1.429956, 23.09771]], "positions": [[1.944027, 5.601632, 18.019438], [-1.93099, 3.079463, 18.022035], [-0.403587, -0.15168, 19.090065], [0.414687, 2.372613, 19.09061], [1.951752, 4.174965, 20.26808], [-1.943618, 1.652949, 20.266976], [-0.386768, 3.457898, 21.381525], [0.393503, 0.933788, 21.383474], [-2.730803, 2.720599, 22.540458], [2.735524, 5.243514, 22.540695], [-0.390035, 8.489026, 0.556148], [0.393162, 5.967509, 0.564026], [1.950914, 2.708343, 1.718035], [-1.949562, 5.231807, 1.71779], [-0.397237, 7.038071, 2.837691], [-4.283752, 4.499439, 2.819005], [-2.749667, 6.31592, 4.026052], [2.73535, 3.778951, 4.0055], [-0.410586, 5.605415, 5.092991], [0.407694, 8.129423, 5.101047], [-0.400973, 6.325817, 16.774836], [0.414888, 3.802537, 16.775573], [1.949506, 5.583799, 15.528939], [2.753701, 3.061615, 15.527191], [-0.400061, 4.872558, 14.462663], [0.418173, 2.352917, 14.46074], [1.959132, 4.145566, 13.277453], [-1.935623, 1.619167, 13.280109], [-0.374274, 3.436462, 12.152448], [0.40466, 5.956702, 12.169033], [1.95216, 2.678455, 11.003717], [2.746739, 5.214547, 10.99315], [-0.395104, 2.008055, 9.937322], [0.407925, 4.503576, 9.88927], [1.911406, 6.311642, 8.735997], [2.727136, 3.720694, 8.730018], [-0.399281, 5.588686, 7.606491], [0.416035, 3.139848, 7.582061], [1.915618, 4.882053, 6.297668], [-1.914582, 7.408976, 6.377032], [-2.740602, 5.601555, 18.0198], [2.751512, 3.078123, 18.01984], [-0.40385, 4.894005, 19.092897], [0.413533, 7.416091, 19.089449], [-2.733307, 4.176719, 20.268583], [-1.942882, 6.698205, 20.267621], [4.296355, 3.455967, 21.382163], [0.394748, 5.979352, 21.383945], [1.949578, 2.720418, 22.541117], [-1.946825, 5.24264, 22.539438], [-0.390705, 3.441405, 0.555448], [0.393022, 0.920494, 0.559912], [1.952656, 7.760727, 1.71919], [2.729434, 5.224468, 1.718234], [-0.38745, 1.982793, 2.831845], [0.392014, 4.510265, 2.838201], [1.931428, 6.313825, 4.023931], [-1.931872, 3.788642, 4.001175], [-0.413971, 0.550792, 4.990266], [0.386743, 3.093227, 5.100338], [-0.400566, 1.279403, 16.776013], [-4.266672, 3.800783, 16.77716], [-2.734339, 5.586003, 15.526634], [-1.929944, 3.063776, 15.526523], [-0.399832, -0.165349, 14.457423], [0.417954, 7.397826, 14.464457], [-2.725254, 4.149994, 13.27891], [-1.937035, 6.677798, 13.268533], [-0.384071, 8.475742, 12.185281], [0.40184, 0.899839, 12.18028], [-2.711045, 2.674104, 11.008874], [-1.939953, 5.202724, 11.003333], [-0.389042, 7.025421, 9.868809], [-4.268094, 4.458133, 9.930148], [-2.679386, 6.312817, 8.731374], [-1.928221, 3.790084, 8.684964], [-0.373349, 0.549995, 7.592581], [0.450802, 8.051543, 7.631111], [-2.723046, 4.888373, 6.309395], [-1.970596, 2.392107, 6.315006]]}}, {"cell": "(11-22) twin boundary with one In", "site": "in place of one Ru, 0.0 Å from site 2, with like sites only 2.65 Å apart, 12 neighbours at 2.71–2.80 Å and the next at 3.71", "energy_from_the_grain_eV": -0.137, "k_mesh": [5, 5, 2], "energy_eV": -470971.8463849783, "stress_GPa": [[0.3506, -0.0077, 0.0426], [-0.0077, -0.8226, -0.1034], [0.0426, -0.1034, -1.9853]], "total_site_moment_bohr_magnetons": 0.0, "start_made_by": "relaxation in the learned potential PET-OMat", "start_angstrom": {"symbols": ["Ru", "Ru", "Ru", "Ru", "Ru", "Ru", "Ru", "Ru", "Ru", "Ru", "Ru", "Ru", "Ru", "Ru", "Ru", "Ru", "Ru", "Ru", "Ru", "Ru", "Ru", "Ru", "Ru", "Ru", "Ru", "Ru", "Ru", "Ru", "Ru", "Ru", "Ru", "Ru", "Ru", "Ru", "Ru", "Ru", "Ru", "Ru", "Ru", "Ru", "Ru", "Ru", "Ru", "Ru", "Ru", "Ru", "Ru", "Ru", "Ru", "Ru", "Ru", "Ru", "Ru", "Ru", "Ru", "Ru", "Ru", "In", "Ru", "Ru", "Ru", "Ru", "Ru", "Ru", "Ru", "Ru", "Ru", "Ru", "Ru", "Ru", "Ru", "Ru", "Ru", "Ru", "Ru", "Ru", "Ru", "Ru", "Ru", "Ru"], "cell": [[4.682946, 5.046903, 0.0], [-4.682946, 5.046903, 0.0], [0.0, -1.429956, 23.09771]], "positions": [[1.94199, 5.597553, 18.010379], [-1.932149, 3.074727, 18.009429], [-0.403228, -0.157259, 19.079187], [0.413632, 2.365129, 19.0781], [1.950944, 4.166485, 20.256246], [-1.940721, 1.644022, 20.256348], [-0.384692, 3.444474, 21.371246], [0.394321, 0.922934, 21.374768], [-2.725395, 2.702075, 22.523225], [2.743717, 5.227763, 22.519522], [-0.38571, 8.474278, 0.551343], [0.388697, 5.944994, 0.549878], [1.961826, 2.697177, 1.715361], [-1.929081, 5.244933, 1.668479], [-0.381426, 7.02963, 2.844168], [-4.322961, 4.499229, 2.821473], [-2.744485, 6.363593, 4.047121], [2.761913, 3.779173, 4.028501], [-0.330982, 5.67696, 5.139267], [0.346129, 8.153898, 5.14544], [-0.404368, 6.328063, 16.762117], [0.413257, 3.804054, 16.762444], [1.943066, 5.593269, 15.516945], [2.747902, 3.070354, 15.517838], [-0.405516, 4.882912, 14.447068], [0.412578, 2.358605, 14.447786], [1.95136, 4.160425, 13.265678], [-1.943793, 1.636497, 13.265888], [-0.389025, 3.448392, 12.158331], [0.395016, 5.970804, 12.15896], [1.951341, 2.701343, 10.994128], [2.736097, 5.221797, 10.992001], [-0.389931, 1.982196, 9.882955], [0.396747, 4.510254, 9.882651], [1.937893, 6.310462, 8.709529], [2.752487, 3.791184, 8.709836], [-0.418324, 5.596323, 7.622394], [0.396359, 3.077901, 7.625079], [1.952064, 4.872323, 6.38203], [-1.917638, 7.392355, 6.34808], [-2.740757, 5.597726, 18.011539], [2.751021, 3.074519, 18.009976], [-0.404125, 4.889832, 19.08112], [0.412922, 7.412971, 19.079595], [-2.731098, 4.168623, 20.257097], [-1.940101, 6.692197, 20.257439], [4.298558, 3.447059, 21.378156], [0.395094, 5.969721, 21.370553], [1.956155, 2.708153, 22.532684], [-1.94684, 5.230291, 22.537246], [-0.384247, 3.428269, 0.563555], [0.405918, 0.901966, 0.546416], [1.946619, 7.707122, 1.666382], [2.745542, 5.224158, 1.733553], [-0.348546, 1.936889, 2.809181], [0.433595, 4.517867, 2.81338], [1.915702, 6.240997, 4.019599], [-1.921432, 3.777247, 4.06478], [-0.406214, 0.570561, 5.095642], [0.473476, 3.05514, 5.159064], [-0.404836, 1.281129, 16.762889], [-4.269326, 3.804186, 16.762436], [-2.739495, 5.593558, 15.517812], [-1.935343, 3.069971, 15.517398], [-0.405273, -0.164135, 14.446643], [0.41272, 7.4052, 14.447334], [-2.732277, 4.159837, 13.266193], [-1.944377, 6.68279, 13.265458], [-0.388299, 8.493774, 12.159664], [0.395341, 0.924561, 12.159178], [-2.729525, 2.700518, 10.992489], [-1.946753, 5.224906, 10.99602], [-0.392348, 7.033495, 9.881196], [-4.286985, 4.506588, 9.883689], [-2.745575, 6.312502, 8.701353], [-1.928063, 3.787155, 8.709273], [-0.396637, 0.543707, 7.627403], [0.415542, 8.115494, 7.634735], [-2.777929, 4.911266, 6.448422], [-1.934816, 2.325034, 6.455802]]}, "relaxed_by_dft_angstrom": {"symbols": ["Ru", "Ru", "Ru", "Ru", "Ru", "Ru", "Ru", "Ru", "Ru", "Ru", "Ru", "Ru", "Ru", "Ru", "Ru", "Ru", "Ru", "Ru", "Ru", "Ru", "Ru", "Ru", "Ru", "Ru", "Ru", "Ru", "Ru", "Ru", "Ru", "Ru", "Ru", "Ru", "Ru", "Ru", "Ru", "Ru", "Ru", "Ru", "Ru", "Ru", "Ru", "Ru", "Ru", "Ru", "Ru", "Ru", "Ru", "Ru", "Ru", "Ru", "Ru", "Ru", "Ru", "Ru", "Ru", "Ru", "Ru", "In", "Ru", "Ru", "Ru", "Ru", "Ru", "Ru", "Ru", "Ru", "Ru", "Ru", "Ru", "Ru", "Ru", "Ru", "Ru", "Ru", "Ru", "Ru", "Ru", "Ru", "Ru", "Ru"], "cell": [[4.682946, 5.046903, 0.0], [-4.682946, 5.046903, 0.0], [0.0, -1.429956, 23.09771]], "positions": [[1.94402, 5.594571, 18.008534], [-1.932486, 3.072507, 18.009291], [-0.40292, -0.163352, 19.078407], [0.412961, 2.361387, 19.078674], [1.951097, 4.161592, 20.252917], [-1.940693, 1.646362, 20.258262], [-0.383221, 3.43492, 21.368318], [0.395154, 0.915824, 21.373191], [-2.727897, 2.695171, 22.518884], [2.745283, 5.222536, 22.514305], [-0.385024, 8.46848, 0.555468], [0.388558, 5.933348, 0.548931], [1.960348, 2.692292, 1.714111], [-1.937406, 5.238745, 1.666934], [-0.381653, 7.03131, 2.847273], [-4.311351, 4.49359, 2.81951], [-2.73862, 6.366513, 4.056928], [2.760455, 3.78244, 4.027943], [-0.340979, 5.676875, 5.13681], [0.358748, 8.145102, 5.146812], [-0.403132, 6.327187, 16.761751], [0.41229, 3.80312, 16.760727], [1.941943, 5.595432, 15.516586], [2.748681, 3.073516, 15.518569], [-0.405533, 4.8866, 14.449028], [0.414026, 2.362186, 14.447994], [1.951995, 4.162135, 13.265486], [-1.944606, 1.638541, 13.267043], [-0.388865, 3.449609, 12.158957], [0.394752, 5.972785, 12.159151], [1.951812, 2.706131, 10.996133], [2.73563, 5.225006, 10.990923], [-0.389313, 1.988194, 9.890174], [0.400287, 4.519378, 9.882966], [1.941799, 6.315379, 8.699083], [2.753381, 3.794163, 8.715959], [-0.412832, 5.609891, 7.630128], [0.391642, 3.08492, 7.631704], [1.944521, 4.879272, 6.38035], [-1.919471, 7.397749, 6.353349], [-2.740976, 5.596278, 18.010646], [2.75036, 3.071627, 18.008866], [-0.403906, 4.887226, 19.083011], [0.413998, 7.405921, 19.083057], [-2.729401, 4.163405, 20.254062], [-1.938817, 6.683708, 20.255554], [4.297265, 3.449846, 21.380771], [0.395706, 5.967065, 21.371323], [1.954217, 2.704813, 22.530445], [-1.945029, 5.233615, 22.544384], [-0.385857, 3.430313, 0.563453], [0.405922, 0.894106, 0.545475], [1.950352, 7.699013, 1.661025], [2.741966, 5.222153, 1.734644], [-0.35638, 1.927353, 2.81001], [0.425644, 4.506077, 2.821625], [1.920953, 6.239521, 4.014683], [-1.931667, 3.777125, 4.050148], [-0.404798, 0.559678, 5.10247], [0.472016, 3.046497, 5.162757], [-0.40352, 1.280929, 16.764236], [-4.270252, 3.804236, 16.761132], [-2.738909, 5.596317, 15.518446], [-1.935356, 3.072313, 15.516532], [-0.405296, -0.161098, 14.447837], [0.413256, 7.409286, 14.446868], [-2.732421, 4.163773, 13.266089], [-1.945149, 6.686116, 13.264861], [-0.387714, 8.495685, 12.161216], [0.395501, 0.929594, 12.157688], [-2.730657, 2.705625, 10.989921], [-1.946379, 5.225342, 10.998006], [-0.392596, 7.041092, 9.884434], [-4.289413, 4.514555, 9.886898], [-2.747162, 6.314178, 8.698005], [-1.927865, 3.795132, 8.703277], [-0.396027, 0.551421, 7.630195], [0.413754, 8.125656, 7.63542], [-2.759838, 4.914174, 6.443403], [-1.942006, 2.33305, 6.443127]]}}, {"cell": "clean Σ7(0001) twist boundary", "k_mesh": [5, 5, 1], "energy_eV": -494812.4085025816, "stress_GPa": [[0.6578, 0.0154, 0.0758], [0.0154, 0.58, 0.4806], [0.0758, 0.4806, -0.583]], "total_site_moment_bohr_magnetons": 0.0, "start_made_by": "relaxation in the learned potential PET-OMat", "start_angstrom": {"symbols": ["Ru", "Ru", "Ru", "Ru", "Ru", "Ru", "Ru", "Ru", "Ru", "Ru", "Ru", "Ru", "Ru", "Ru", "Ru", "Ru", "Ru", "Ru", "Ru", "Ru", "Ru", "Ru", "Ru", "Ru", "Ru", "Ru", "Ru", "Ru", "Ru", "Ru", "Ru", "Ru", "Ru", "Ru", "Ru", "Ru", "Ru", "Ru", "Ru", "Ru", "Ru", "Ru", "Ru", "Ru", "Ru", "Ru", "Ru", "Ru", "Ru", "Ru", "Ru", "Ru", "Ru", "Ru", "Ru", "Ru", "Ru", "Ru", "Ru", "Ru", "Ru", "Ru", "Ru", "Ru", "Ru", "Ru", "Ru", "Ru", "Ru", "Ru", "Ru", "Ru", "Ru", "Ru", "Ru", "Ru", "Ru", "Ru", "Ru", "Ru", "Ru", "Ru", "Ru", "Ru"], "cell": [[6.75925, 2.341473, 0.0], [1.35185, 7.024419, 0.0], [0.225308, 2.809767, 25.827049]], "positions": [[0.902868, 3.211576, 22.634739], [6.273424, 4.771866, 20.570507], [2.272997, 5.568204, 22.641307], [0.995891, 4.755861, 20.528429], [3.634771, 7.895809, 22.659712], [2.262351, 7.191777, 20.583], [4.953037, 10.230827, 22.644286], [3.587868, 9.466134, 20.482817], [4.951775, 5.563034, 22.679891], [3.578474, 4.743721, 20.551294], [6.321469, 7.865378, 22.657082], [4.992962, 7.099325, 20.512741], [7.659033, 10.244788, 22.645814], [6.302421, 9.418321, 20.603267], [0.686711, 0.401295, 1.081702], [7.665914, 11.79725, 24.779835], [2.037118, 2.747386, 1.080806], [0.915997, 4.772589, 24.774962], [3.38613, 5.085299, 1.077103], [2.259016, 7.119687, 24.779676], [4.741876, 7.427949, 1.081066], [3.609691, 9.457248, 24.762253], [4.742724, 2.742212, 1.099537], [3.611227, 4.769961, 24.778631], [6.094287, 5.078427, 1.082655], [4.96678, 7.113478, 24.78574], [7.437415, 7.425723, 1.085965], [6.316775, 9.451075, 24.780367], [2.073836, 7.429092, 5.292091], [7.447708, 8.988986, 3.225661], [2.058842, 2.777042, 5.256673], [0.695641, 1.953935, 3.215358], [3.355308, 5.101786, 5.345286], [2.030174, 4.332796, 3.208727], [4.771797, 7.448068, 5.310386], [3.399852, 6.637977, 3.18046], [4.764372, 2.740607, 5.386003], [3.401707, 1.964692, 3.215275], [6.095573, 5.000514, 5.281654], [4.718445, 4.304192, 3.206577], [7.356886, 7.44464, 5.325313], [6.078654, 6.628881, 3.219114], [1.527866, 5.028132, 16.110754], [6.664718, 7.181141, 18.223745], [4.035603, 4.066397, 16.116173], [2.498455, 3.848061, 18.25843], [7.931295, 10.066205, 16.132493], [6.378504, 9.893301, 18.171444], [3.668701, 6.715937, 16.137154], [2.118374, 6.446765, 18.192878], [6.184978, 5.710265, 16.138042], [4.672639, 5.524188, 18.300774], [3.288831, 9.412189, 16.096887], [0.430285, 2.116533, 18.216664], [5.777623, 8.407314, 16.131516], [4.251338, 8.155354, 18.227038], [1.547048, 5.052375, 11.862162], [6.749485, 7.171768, 13.999498], [4.0543, 4.053639, 11.860983], [2.508498, 3.827598, 13.985798], [7.913766, 10.072383, 11.869683], [6.371462, 9.851587, 13.999765], [3.662779, 6.722991, 11.852136], [2.12053, 6.497933, 13.99763], [6.176185, 5.726581, 11.863688], [4.634583, 5.501326, 14.008517], [1.924368, 2.37216, 11.861516], [0.383234, 2.151433, 13.992624], [5.788143, 8.395804, 11.874574], [4.242523, 8.169536, 14.001038], [1.635983, 5.043784, 7.643166], [6.769664, 7.19568, 9.746989], [4.04586, 4.058929, 7.639888], [2.518893, 3.815795, 9.731402], [7.87046, 10.105978, 7.635613], [5.010824, 2.811502, 9.765272], [3.630803, 6.701983, 7.554616], [2.112703, 6.516207, 9.725546], [6.170389, 5.782035, 7.66414], [4.627182, 5.50647, 9.725727], [1.912656, 2.330351, 7.690208], [0.361871, 2.15711, 9.729363], [5.796156, 8.373907, 7.608014], [4.259148, 8.157594, 9.742872]]}, "relaxed_by_dft_angstrom": {"symbols": ["Ru", "Ru", "Ru", "Ru", "Ru", "Ru", "Ru", "Ru", "Ru", "Ru", "Ru", "Ru", "Ru", "Ru", "Ru", "Ru", "Ru", "Ru", "Ru", "Ru", "Ru", "Ru", "Ru", "Ru", "Ru", "Ru", "Ru", "Ru", "Ru", "Ru", "Ru", "Ru", "Ru", "Ru", "Ru", "Ru", "Ru", "Ru", "Ru", "Ru", "Ru", "Ru", "Ru", "Ru", "Ru", "Ru", "Ru", "Ru", "Ru", "Ru", "Ru", "Ru", "Ru", "Ru", "Ru", "Ru", "Ru", "Ru", "Ru", "Ru", "Ru", "Ru", "Ru", "Ru", "Ru", "Ru", "Ru", "Ru", "Ru", "Ru", "Ru", "Ru", "Ru", "Ru", "Ru", "Ru", "Ru", "Ru", "Ru", "Ru", "Ru", "Ru", "Ru", "Ru"], "cell": [[6.75925, 2.341473, 0.0], [1.35185, 7.024419, 0.0], [0.225308, 2.809767, 25.827049]], "positions": [[0.908792, 3.205476, 22.630252], [6.289533, 4.764894, 20.567296], [2.272858, 5.557547, 22.635755], [0.986373, 4.737231, 20.539075], [3.629604, 7.889319, 22.662644], [2.272736, 7.161603, 20.574546], [4.957556, 10.221301, 22.638516], [3.597254, 9.46409, 20.501941], [4.958827, 5.553173, 22.67764], [3.583399, 4.739599, 20.54551], [6.322589, 7.866634, 22.65319], [4.987436, 7.086538, 20.51908], [7.662405, 10.235023, 22.640287], [6.300674, 9.409823, 20.586335], [0.688528, 0.401273, 1.095444], [7.66629, 11.79822, 24.766783], [2.039298, 2.750667, 1.087625], [0.918363, 4.769259, 24.771678], [3.388663, 5.08893, 1.098839], [2.262864, 7.117142, 24.771539], [4.740085, 7.43395, 1.097937], [3.609862, 9.453592, 24.751876], [4.745325, 2.746498, 1.110454], [3.615456, 4.765013, 24.762643], [6.093595, 5.081548, 1.091955], [4.967098, 7.110065, 24.763826], [7.437149, 7.429977, 1.088748], [6.317033, 9.448626, 24.774463], [2.062757, 7.436791, 5.297872], [7.445714, 8.995305, 3.231039], [2.064392, 2.788939, 5.275507], [0.695929, 1.963811, 3.220875], [3.366294, 5.114991, 5.339251], [2.032436, 4.332841, 3.21257], [4.76922, 7.453279, 5.315918], [3.395908, 6.647746, 3.182224], [4.759841, 2.743291, 5.36512], [3.399234, 1.97564, 3.221279], [6.088373, 5.031912, 5.288662], [4.727035, 4.310366, 3.203161], [7.369325, 7.462649, 5.316503], [6.082201, 6.64078, 3.224191], [1.530126, 5.043136, 16.115482], [6.673588, 7.184978, 18.225622], [4.039669, 4.070057, 16.118487], [2.489797, 3.851593, 18.252466], [7.925754, 10.073951, 16.134712], [6.375124, 9.906801, 18.189666], [3.66809, 6.725406, 16.140739], [2.125283, 6.468551, 18.201953], [6.18271, 5.722132, 16.143165], [4.661313, 5.544233, 18.273199], [3.285354, 9.416169, 16.100107], [0.416734, 2.141605, 18.21412], [5.780229, 8.416187, 16.133762], [4.257736, 8.169572, 18.232619], [1.549224, 5.049625, 11.85374], [6.744457, 7.173854, 14.006943], [4.054473, 4.050647, 11.844917], [2.507241, 3.82872, 14.003605], [7.910844, 10.067573, 11.860994], [6.368734, 9.854477, 14.011397], [3.661501, 6.720672, 11.840802], [2.120823, 6.497823, 14.005657], [6.172593, 5.725614, 11.855891], [4.633011, 5.502563, 14.019895], [1.923936, 2.368489, 11.849815], [0.383732, 2.155296, 13.99988], [5.786143, 8.393932, 11.855855], [4.23963, 8.171379, 14.016644], [1.622238, 5.03875, 7.640122], [6.764555, 7.179211, 9.741753], [4.036976, 4.044691, 7.632622], [2.513121, 3.805672, 9.728886], [7.878681, 10.081303, 7.640669], [5.010843, 2.807336, 9.762901], [3.637635, 6.68282, 7.584277], [2.112224, 6.502581, 9.719521], [6.159208, 5.759993, 7.656279], [4.624528, 5.495915, 9.721134], [1.912095, 2.314523, 7.671173], [0.364678, 2.149043, 9.725783], [5.803502, 8.370088, 7.613211], [4.252063, 8.153317, 9.739669]]}}, {"cell": "Σ7(0001) twist boundary with one In", "site": "in place of one Ru, 0.1 Å from site 6, 12 neighbours at 2.56–3.18 Å and the next at 3.49", "energy_from_the_grain_eV": -0.875, "k_mesh": [5, 5, 1], "energy_eV": -494533.3745870747, "stress_GPa": [[-0.8889, -0.0379, 0.5367], [-0.0379, -0.8652, 0.1454], [0.5367, 0.1454, -2.5376]], "total_site_moment_bohr_magnetons": 0.0, "start_made_by": "relaxation in the learned potential PET-OMat", "start_angstrom": {"symbols": ["Ru", "In", "Ru", "Ru", "Ru", "Ru", "Ru", "Ru", "Ru", "Ru", "Ru", "Ru", "Ru", "Ru", "Ru", "Ru", "Ru", "Ru", "Ru", "Ru", "Ru", "Ru", "Ru", "Ru", "Ru", "Ru", "Ru", "Ru", "Ru", "Ru", "Ru", "Ru", "Ru", "Ru", "Ru", "Ru", "Ru", "Ru", "Ru", "Ru", "Ru", "Ru", "Ru", "Ru", "Ru", "Ru", "Ru", "Ru", "Ru", "Ru", "Ru", "Ru", "Ru", "Ru", "Ru", "Ru", "Ru", "Ru", "Ru", "Ru", "Ru", "Ru", "Ru", "Ru", "Ru", "Ru", "Ru", "Ru", "Ru", "Ru", "Ru", "Ru", "Ru", "Ru", "Ru", "Ru", "Ru", "Ru", "Ru", "Ru", "Ru", "Ru", "Ru", "Ru"], "cell": [[6.75925, 2.341473, 0.0], [1.35185, 7.024419, 0.0], [0.225308, 2.809767, 25.827049]], "positions": [[1.052974, 3.097374, 22.720126], [6.360216, 4.650616, 20.516639], [2.388952, 5.40944, 22.677586], [1.084169, 4.692634, 20.538832], [3.73403, 7.780012, 22.700551], [2.449047, 6.911616, 20.605397], [5.103447, 10.090371, 22.642406], [3.764157, 9.376881, 20.536521], [5.059291, 5.439919, 22.75305], [3.618418, 4.614705, 20.521422], [6.423801, 7.728022, 22.694409], [5.018804, 7.071145, 20.508098], [7.786436, 10.054706, 22.714124], [6.392918, 9.216895, 20.545885], [0.803055, 0.266886, 1.124272], [7.787149, 11.661505, 24.783371], [2.163211, 2.616767, 1.116534], [1.034789, 4.642716, 24.812899], [3.504866, 4.961093, 1.125974], [2.387326, 6.979761, 24.812804], [4.863117, 7.301679, 1.113998], [3.740525, 9.3277, 24.792187], [4.865692, 2.617909, 1.132237], [3.732448, 4.627958, 24.795771], [6.213583, 4.946198, 1.119422], [5.077278, 6.988096, 24.799711], [7.558771, 7.297869, 1.110427], [6.431739, 9.308888, 24.804837], [2.133245, 7.305227, 5.332954], [7.554401, 8.863678, 3.248425], [2.207457, 2.639351, 5.289567], [0.81713, 1.830003, 3.243008], [3.474313, 5.010928, 5.314474], [2.151744, 4.190724, 3.243352], [4.886263, 7.300448, 5.36119], [3.516258, 6.535745, 3.205767], [4.880729, 2.660576, 5.378334], [3.527607, 1.8304, 3.230384], [6.228248, 4.894956, 5.328146], [4.855002, 4.187389, 3.238263], [7.521128, 7.305012, 5.290429], [6.196051, 6.508052, 3.223389], [1.428728, 5.17636, 16.103987], [6.596383, 7.298744, 18.248077], [3.924449, 4.196048, 16.091906], [2.38846, 3.946324, 18.259407], [7.787365, 10.202152, 16.101194], [6.258033, 10.055607, 18.208053], [3.547925, 6.850924, 16.127263], [1.963288, 6.636286, 18.177939], [6.059859, 5.877583, 16.113368], [4.525149, 5.689564, 18.202761], [3.203796, 9.545734, 16.068265], [0.338917, 2.299751, 18.071621], [5.683237, 8.550234, 16.133768], [4.163311, 8.264013, 18.222933], [1.434756, 5.181439, 11.846974], [6.635936, 7.308987, 14.000702], [3.941922, 4.177397, 11.837654], [2.395828, 3.96248, 13.989154], [7.799917, 10.198209, 11.859357], [6.252328, 9.983178, 13.995961], [3.55385, 6.850176, 11.834237], [2.007802, 6.63006, 13.992398], [6.060178, 5.860328, 11.845392], [4.52016, 5.634239, 13.999931], [1.812214, 2.502094, 11.845091], [0.273219, 2.289454, 13.988031], [5.673078, 8.522128, 11.840406], [4.134794, 8.296364, 14.005015], [1.499633, 5.191264, 7.664699], [6.653053, 7.300185, 9.721931], [3.938848, 4.126518, 7.65432], [2.399041, 3.940048, 9.728792], [7.786345, 10.203493, 7.611919], [4.916028, 2.936388, 9.761712], [3.569001, 6.813791, 7.607111], [2.004264, 6.642159, 9.73831], [6.024564, 5.91399, 7.608265], [4.517839, 5.615365, 9.716419], [1.781296, 2.471092, 7.677209], [0.243022, 2.277773, 9.738208], [5.660501, 8.484732, 7.647492], [4.123109, 8.286796, 9.727684]]}, "relaxed_by_dft_angstrom": {"symbols": ["Ru", "In", "Ru", "Ru", "Ru", "Ru", "Ru", "Ru", "Ru", "Ru", "Ru", "Ru", "Ru", "Ru", "Ru", "Ru", "Ru", "Ru", "Ru", "Ru", "Ru", "Ru", "Ru", "Ru", "Ru", "Ru", "Ru", "Ru", "Ru", "Ru", "Ru", "Ru", "Ru", "Ru", "Ru", "Ru", "Ru", "Ru", "Ru", "Ru", "Ru", "Ru", "Ru", "Ru", "Ru", "Ru", "Ru", "Ru", "Ru", "Ru", "Ru", "Ru", "Ru", "Ru", "Ru", "Ru", "Ru", "Ru", "Ru", "Ru", "Ru", "Ru", "Ru", "Ru", "Ru", "Ru", "Ru", "Ru", "Ru", "Ru", "Ru", "Ru", "Ru", "Ru", "Ru", "Ru", "Ru", "Ru", "Ru", "Ru", "Ru", "Ru", "Ru", "Ru"], "cell": [[6.75925, 2.341473, 0.0], [1.35185, 7.024419, 0.0], [0.225308, 2.809767, 25.827049]], "positions": [[1.034733, 3.107876, 22.725729], [6.336836, 4.668476, 20.514701], [2.375056, 5.432878, 22.675617], [1.080828, 4.711527, 20.522381], [3.725024, 7.7892, 22.683625], [2.407517, 6.952262, 20.605584], [5.084245, 10.109466, 22.647785], [3.758025, 9.371706, 20.529402], [5.046845, 5.45444, 22.750645], [3.596209, 4.626092, 20.533228], [6.412402, 7.736025, 22.690267], [5.009327, 7.086408, 20.508494], [7.77307, 10.080967, 22.718036], [6.367501, 9.242665, 20.563168], [0.800847, 0.27656, 1.123305], [7.780014, 11.670881, 24.783628], [2.15854, 2.622077, 1.117461], [1.026397, 4.660378, 24.803352], [3.506532, 4.968723, 1.112377], [2.383886, 6.991612, 24.821404], [4.861999, 7.304007, 1.105609], [3.736231, 9.33815, 24.790319], [4.860464, 2.627411, 1.132383], [3.717347, 4.641046, 24.798847], [6.21118, 4.952469, 1.112614], [5.065081, 7.001141, 24.803548], [7.553736, 7.30151, 1.112024], [6.425114, 9.315598, 24.798953], [2.150581, 7.312469, 5.334675], [7.55969, 8.868569, 3.238044], [2.209741, 2.637533, 5.285322], [0.821153, 1.833494, 3.244761], [3.491475, 4.99841, 5.319364], [2.155878, 4.197391, 3.246866], [4.887175, 7.297823, 5.345069], [3.519346, 6.531731, 3.205342], [4.896852, 2.659159, 5.384657], [3.526802, 1.83254, 3.227102], [6.23107, 4.88558, 5.32278], [4.854906, 4.189178, 3.243437], [7.519785, 7.310798, 5.305725], [6.200705, 6.508861, 3.224934], [1.437345, 5.156533, 16.105372], [6.596551, 7.291876, 18.231649], [3.933097, 4.181125, 16.101248], [2.413768, 3.932767, 18.258803], [7.808871, 10.183897, 16.104698], [6.277066, 10.021876, 18.201407], [3.562854, 6.834746, 16.124128], [1.99046, 6.60954, 18.184401], [6.073855, 5.857926, 16.116352], [4.547198, 5.66462, 18.232593], [3.209442, 9.531735, 16.071132], [0.360406, 2.270065, 18.0808], [5.691295, 8.53614, 16.1301], [4.179664, 8.256962, 18.216442], [1.434379, 5.177053, 11.846549], [6.645819, 7.296922, 14.001516], [3.945377, 4.17107, 11.841922], [2.405567, 3.952759, 13.985333], [7.803924, 10.192599, 11.856913], [6.262016, 9.974942, 13.996106], [3.555749, 6.841971, 11.838205], [2.012985, 6.619512, 13.995414], [6.06273, 5.853125, 11.848019], [4.529239, 5.62134, 14.003995], [1.811042, 2.497156, 11.847922], [0.282404, 2.27753, 13.987831], [5.674381, 8.515442, 11.84441], [4.1452, 8.28492, 13.997168], [1.489168, 5.187729, 7.660244], [6.65233, 7.302202, 9.723885], [3.937359, 4.140455, 7.653756], [2.395473, 3.937751, 9.729855], [7.770292, 10.21061, 7.613278], [4.909147, 2.934754, 9.76026], [3.56476, 6.830043, 7.600152], [2.002247, 6.639832, 9.7391], [6.021456, 5.913447, 7.629481], [4.51611, 5.615573, 9.716494], [1.775023, 2.467247, 7.67417], [0.24411, 2.275686, 9.735368], [5.658112, 8.480685, 7.636386], [4.122797, 8.28405, 9.726667]]}}], "run_times": ["r²SCAN lattice constants in the DFT code (2 atoms): 54 s on 16 vCPUs (Intel Xeon).", "r²SCAN equation of state in the DFT code (2 atoms): 19 s on 16 vCPUs (AMD EPYC).", "vibrations with the learned potential PET-OMat (96 atoms): 56 s on 16 vCPUs (AMD EPYC).", "search for sites, and vibrations, with the learned potential PET-OMat, 4 runs (80 to 96 atoms): 83 to 170 s each on 16 vCPUs (AMD EPYC).", "r²SCAN relaxation, 11 runs (80 to 96 atoms): 39 to 470 s each on 16 vCPUs (AMD EPYC, Intel Xeon).", "search for the boundary's structure with the learned potential PET-OMat, 3 runs (80 to 88 atoms): 65 to 67 s each on 16 vCPUs (AMD EPYC)."]}